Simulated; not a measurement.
{"material": "Cr in Cu at 800 K", "family": "solutes at the grain boundaries of a chip's metals", "design": {"metal": "Cu", "solute": "Cr", "kelvin": 800}, "subject": "A solute's segregation to high-angle grain boundaries of a metal", "method": "The DFT code: r²SCAN with PAW at 420 eV and Gaussian smearing of 0.2 eV, extrapolated to none, with spin where the host is Ni, and a starting spin on solutes that may keep one. One solute lies in a cube of 108 atoms, or at one of three high-angle boundaries in a periodic bicrystal of 88 to 100. The learned potential PET-OMat (or PET-MAD, for O and F in Ni) picks up to four sites at each, and DFT relaxes them. The boundaries' widths, the harmonic vibrations and the thermal expansion come from such a potential. White and Coghlan's isotherm combines the sites. Each energy is corrected, from DFT's stress, for the strain that the cell would release if the grain could swell or the boundary widen. The boundary's stiffness is the potential's.", "check_against_measurements": {"summary": "Fourteen pairs, eleven in Cu or Ni and one each in Al, Pt and Nb, were compared with tracer diffusion, Auger spectra, microanalysis and boundary energies (among them Divinski and co-workers' on Ag, Bi, Ge and Ni in Cu), whose methods can differ by 0.3 eV, and by 0.9 for Fe in Cu. The change between two solutes, which was tested only in Cu and Ni, was 0.28 eV off, against 0.46 for predicting no change (in Cu alone, 0.27 against 0.34), with 17 of 18 large changes in the right direction, and our values were on average 0.2 eV too strong, and up to 0.5, or 0.7 for Co in Nb, a metal that isn't offered because one of our boundaries in it is unsound. The measured values were about 0.6 of ours, so the error grows with the strength, and none stronger than −1.1 eV was checked outside Fe. In Fe, which isn't offered, ten pairs did worse than predicting no change (0.55 against 0.35). Six more pairs, whose measurements are probably only bounds, came out 0.2 to 0.7 eV stronger than those, and nothing checks a solute in Ag, the deepest site or the added volume. The clean boundaries' energies, which the reports print, failed a check against hot metals (0.92 J/m² in Cu, against 0.63).", "properties": {"free energy of segregation to the boundaries": {"bar": "missed, with an error in a change of 0.28 eV on the fourteen pairs that we picked after seeing the measurements and before calculating, which is just at the bar and beats the 0.46 of predicting no change, and of 0.47 eV, with 12 of 18 large changes in the right direction, under the rules as first written, where predicting no change gives 0.39", "least_change_taken_as_resolved": "0.55 eV"}}, "failed": {"a clean boundary's energy": "an error in a change of 0.60 in the logarithm, against a bar of 0.30 and 0.50 for predicting no change"}}, "limits": "Three ordered boundaries stand for a polycrystal's. The sites fill independently, so solutes neither attract nor repel one another, beyond their own images 7 to 10 Å away. Whether the solute would dissolve or precipitate isn't tested. A site is set aside if the boundary rebuilds around it and stays so without the solute. In the small cell one grain can slide about 1 Å towards a solute. Such sites are kept, and their number is rough. A solute with no preference comes out near −0.05 eV, since the sites that are counted can make several monolayers. A solute with spin starts from one state in each cell, and no lower one is sought. In test cells of non-magnetic metals, of which only Cu's had a grain boundary, other starts lowered none by more than 0.13 eV, except Co in Au (0.7 eV).", "values": [{"property": "volume that one dissolved atom adds", "value": 3.878, "unit": "Å³"}, {"property": "free energy of segregation to the boundaries", "value": -0.309, "unit": "eV"}, {"property": "segregation energy at the deepest site that was calculated", "value": -0.399, "unit": "eV"}], "free_energy_of_segregation_eV_by_kelvin": {"400": -0.317, "500": -0.312, "600": -0.309, "700": -0.308, "800": -0.309, "900": -0.311}, "report": "Cu is fcc here, with a = 3.577 Å and a bulk modulus of 163 GPa.\nIn the grain, Cr (in place of one Cu, 12 neighbours at 2.57 Å and the next at 3.57, +3.3 µB) changes the volume by +3.88 Å³, or +34% of one Cu atom's. The learned potential PET-OMat relaxed that cell, and r²SCAN relaxed it further.\nThe energy to move one Cr from the grain to each site, without vibrations, so that a negative one attracts it. The learned potential PET-OMat picked and first relaxed these sites, and r²SCAN in the DFT code relaxed them further wherever its forces asked for that. A site's number names a place in that clean boundary, and is the same for every solute in this metal. Its count can take in other sites that are nearly alike.\n  Σ5(210) tilt, clean 1.04 J/m² at 0 K:\n    -0.40 eV, counted as 7.0 sites/nm² (in place of one Cu, 0.0 Å from site 3, 12 neighbours at 2.65–2.75 Å and the next at 3.49, +3.6 µB)\n    -0.32 eV, counted as 14.0 sites/nm² (in place of one Cu, 0.4 Å from site 2, 15 neighbours at 2.51–3.22 Å and the next at 3.59, +3.4 µB)\n    -0.04 eV, counted as 28.0 sites/nm² (in place of one Cu, 0.0 Å from site 4, 12 neighbours at 2.50–2.66 Å and the next at 3.39, +3.3 µB)\n  Σ9(221) tilt, clean 0.86 J/m² at 0 K:\n    -0.17 eV, counted as 10.4 sites/nm² (in place of one Cu, 0.3 Å from site 4, with like sites only 2.53 Å apart, 11 neighbours at 2.42–2.76 Å and the next at 3.24, +3.4 µB)\n    -0.10 eV, counted as 10.4 sites/nm² (in place of one Cu, 0.1 Å from site 6, with like sites only 2.53 Å apart, 12 neighbours at 2.53–2.87 Å and the next at 3.25, +3.4 µB)\n    -0.06 eV, counted as 10.4 sites/nm² (in place of one Cu, 0.0 Å from site 11, with like sites only 2.51 Å apart, 12 neighbours at 2.55–2.61 Å and the next at 3.48, +3.3 µB)\n    Sites set aside, since the metal stayed rebuilt in the potential once the solute was gone: 1.\n  Σ5(100) twist, clean 0.87 J/m² at 0 K:\n    -0.32 eV, counted as 6.3 sites/nm² (in place of one Cu, 0.0 Å from site 2, 12 neighbours at 2.65–2.67 Å and the next at 3.49, +3.5 µB)\n    -0.06 eV, counted as 25.0 sites/nm² (in place of one Cu, 0.0 Å from site 3, with like sites only 2.49 Å apart, 12 neighbours at 2.52–2.66 Å and the next at 3.49, +3.3 µB)\n    -0.00 eV, counted as 6.3 sites/nm² (in place of one Cu, 0.0 Å from site 4, 12 neighbours at 2.55–2.59 Å and the next at 3.48, +3.3 µB)\nTo the three boundaries together, at 800 K and a quarter of a monolayer, the free energy of segregation is -0.31 eV. It would be -0.28 without the vibrations and thermal expansion, which are the learned potential's, on the structures that it relaxed.", "cells": [{"cell": "clean grain", "dft_version": "0.2.0", "k_mesh": [6, 6, 6], "energy_eV": -716173.368090774, "stress_GPa": [[-0.0239, 0.0, -0.0], [0.0, -0.0239, -0.0], [-0.0, -0.0, -0.0239]], "total_site_moment_bohr_magnetons": 0.0, "start_made_by": "the ideal lattice", "start_angstrom": {"symbols": ["Cu", "Cu", "Cu", "Cu", "Cu", "Cu", "Cu", "Cu", "Cu", "Cu", "Cu", "Cu", "Cu", "Cu", "Cu", "Cu", "Cu", "Cu", "Cu", "Cu", "Cu", "Cu", "Cu", "Cu", "Cu", "Cu", "Cu", "Cu", "Cu", "Cu", "Cu", "Cu", "Cu", "Cu", "Cu", "Cu", "Cu", "Cu", "Cu", "Cu", "Cu", "Cu", "Cu", "Cu", "Cu", "Cu", "Cu", "Cu", "Cu", "Cu", "Cu", "Cu", "Cu", "Cu", "Cu", "Cu", "Cu", "Cu", "Cu", "Cu", "Cu", "Cu", "Cu", "Cu", "Cu", "Cu", "Cu", "Cu", "Cu", "Cu", "Cu", "Cu", "Cu", "Cu", "Cu", "Cu", "Cu", "Cu", "Cu", "Cu", "Cu", "Cu", "Cu", "Cu", "Cu", "Cu", "Cu", "Cu", "Cu", "Cu", "Cu", "Cu", "Cu", "Cu", "Cu", "Cu", "Cu", "Cu", "Cu", "Cu", "Cu", "Cu", "Cu", "Cu", "Cu", "Cu", "Cu", "Cu"], "cell": [[10.7304, 0.0, 0.0], [0.0, 10.7304, 0.0], [0.0, 0.0, 10.7304]], "positions": [[0.0, 0.0, 0.0], [0.0, 1.7884, 1.7884], [1.7884, 0.0, 1.7884], [1.7884, 1.7884, 0.0], [0.0, 0.0, 3.5768], [0.0, 1.7884, 5.3652], [1.7884, 0.0, 5.3652], [1.7884, 1.7884, 3.5768], [0.0, 0.0, 7.1536], [0.0, 1.7884, 8.942], [1.7884, 0.0, 8.942], [1.7884, 1.7884, 7.1536], [0.0, 3.5768, 0.0], [0.0, 5.3652, 1.7884], [1.7884, 3.5768, 1.7884], [1.7884, 5.3652, 0.0], [0.0, 3.5768, 3.5768], [0.0, 5.3652, 5.3652], [1.7884, 3.5768, 5.3652], [1.7884, 5.3652, 3.5768], [0.0, 3.5768, 7.1536], [0.0, 5.3652, 8.942], [1.7884, 3.5768, 8.942], [1.7884, 5.3652, 7.1536], [0.0, 7.1536, 0.0], [0.0, 8.942, 1.7884], [1.7884, 7.1536, 1.7884], [1.7884, 8.942, 0.0], [0.0, 7.1536, 3.5768], [0.0, 8.942, 5.3652], [1.7884, 7.1536, 5.3652], [1.7884, 8.942, 3.5768], [0.0, 7.1536, 7.1536], [0.0, 8.942, 8.942], [1.7884, 7.1536, 8.942], [1.7884, 8.942, 7.1536], [3.5768, 0.0, 0.0], [3.5768, 1.7884, 1.7884], [5.3652, 0.0, 1.7884], [5.3652, 1.7884, 0.0], [3.5768, 0.0, 3.5768], [3.5768, 1.7884, 5.3652], [5.3652, 0.0, 5.3652], [5.3652, 1.7884, 3.5768], [3.5768, 0.0, 7.1536], [3.5768, 1.7884, 8.942], [5.3652, 0.0, 8.942], [5.3652, 1.7884, 7.1536], [3.5768, 3.5768, 0.0], [3.5768, 5.3652, 1.7884], [5.3652, 3.5768, 1.7884], [5.3652, 5.3652, 0.0], [3.5768, 3.5768, 3.5768], [3.5768, 5.3652, 5.3652], [5.3652, 3.5768, 5.3652], [5.3652, 5.3652, 3.5768], [3.5768, 3.5768, 7.1536], [3.5768, 5.3652, 8.942], [5.3652, 3.5768, 8.942], [5.3652, 5.3652, 7.1536], [3.5768, 7.1536, 0.0], [3.5768, 8.942, 1.7884], [5.3652, 7.1536, 1.7884], [5.3652, 8.942, 0.0], [3.5768, 7.1536, 3.5768], [3.5768, 8.942, 5.3652], [5.3652, 7.1536, 5.3652], [5.3652, 8.942, 3.5768], [3.5768, 7.1536, 7.1536], [3.5768, 8.942, 8.942], [5.3652, 7.1536, 8.942], [5.3652, 8.942, 7.1536], [7.1536, 0.0, 0.0], [7.1536, 1.7884, 1.7884], [8.942, 0.0, 1.7884], [8.942, 1.7884, 0.0], [7.1536, 0.0, 3.5768], [7.1536, 1.7884, 5.3652], [8.942, 0.0, 5.3652], [8.942, 1.7884, 3.5768], [7.1536, 0.0, 7.1536], [7.1536, 1.7884, 8.942], [8.942, 0.0, 8.942], [8.942, 1.7884, 7.1536], [7.1536, 3.5768, 0.0], [7.1536, 5.3652, 1.7884], [8.942, 3.5768, 1.7884], [8.942, 5.3652, 0.0], [7.1536, 3.5768, 3.5768], [7.1536, 5.3652, 5.3652], [8.942, 3.5768, 5.3652], [8.942, 5.3652, 3.5768], [7.1536, 3.5768, 7.1536], [7.1536, 5.3652, 8.942], [8.942, 3.5768, 8.942], [8.942, 5.3652, 7.1536], [7.1536, 7.1536, 0.0], [7.1536, 8.942, 1.7884], [8.942, 7.1536, 1.7884], [8.942, 8.942, 0.0], [7.1536, 7.1536, 3.5768], [7.1536, 8.942, 5.3652], [8.942, 7.1536, 5.3652], [8.942, 8.942, 3.5768], [7.1536, 7.1536, 7.1536], [7.1536, 8.942, 8.942], [8.942, 7.1536, 8.942], [8.942, 8.942, 7.1536]]}, "relaxed_by_dft_angstrom": {"symbols": ["Cu", "Cu", "Cu", "Cu", "Cu", "Cu", "Cu", "Cu", "Cu", "Cu", "Cu", "Cu", "Cu", "Cu", "Cu", "Cu", "Cu", "Cu", "Cu", "Cu", "Cu", "Cu", "Cu", "Cu", "Cu", "Cu", "Cu", "Cu", "Cu", "Cu", "Cu", "Cu", "Cu", "Cu", "Cu", "Cu", "Cu", "Cu", "Cu", "Cu", "Cu", "Cu", "Cu", "Cu", "Cu", "Cu", "Cu", "Cu", "Cu", "Cu", "Cu", "Cu", "Cu", "Cu", "Cu", "Cu", "Cu", "Cu", "Cu", "Cu", "Cu", "Cu", "Cu", "Cu", "Cu", "Cu", "Cu", "Cu", "Cu", "Cu", "Cu", "Cu", "Cu", "Cu", "Cu", "Cu", "Cu", "Cu", "Cu", "Cu", "Cu", "Cu", "Cu", "Cu", "Cu", "Cu", "Cu", "Cu", "Cu", "Cu", "Cu", "Cu", "Cu", "Cu", "Cu", "Cu", "Cu", "Cu", "Cu", "Cu", "Cu", "Cu", "Cu", "Cu", "Cu", "Cu", "Cu", "Cu"], "cell": [[10.7304, 0.0, 0.0], [0.0, 10.7304, 0.0], [0.0, 0.0, 10.7304]], "positions": [[-0.0, -0.0, -0.0], [-0.0, 1.7884, 1.7884], [1.7884, -0.0, 1.7884], [1.7884, 1.7884, -0.0], [-0.0, -0.0, 3.5768], [-0.0, 1.7884, 5.3652], [1.7884, -0.0, 5.3652], [1.7884, 1.7884, 3.5768], [-0.0, -0.0, 7.1536], [-0.0, 1.7884, 8.942], [1.7884, -0.0, 8.942], [1.7884, 1.7884, 7.1536], [-0.0, 3.5768, -0.0], [-0.0, 5.3652, 1.7884], [1.7884, 3.5768, 1.7884], [1.7884, 5.3652, -0.0], [-0.0, 3.5768, 3.5768], [-0.0, 5.3652, 5.3652], [1.7884, 3.5768, 5.3652], [1.7884, 5.3652, 3.5768], [-0.0, 3.5768, 7.1536], [-0.0, 5.3652, 8.942], [1.7884, 3.5768, 8.942], [1.7884, 5.3652, 7.1536], [-0.0, 7.1536, -0.0], [-0.0, 8.942, 1.7884], [1.7884, 7.1536, 1.7884], [1.7884, 8.942, -0.0], [-0.0, 7.1536, 3.5768], [-0.0, 8.942, 5.3652], [1.7884, 7.1536, 5.3652], [1.7884, 8.942, 3.5768], [-0.0, 7.1536, 7.1536], [-0.0, 8.942, 8.942], [1.7884, 7.1536, 8.942], [1.7884, 8.942, 7.1536], [3.5768, -0.0, -0.0], [3.5768, 1.7884, 1.7884], [5.3652, -0.0, 1.7884], [5.3652, 1.7884, -0.0], [3.5768, -0.0, 3.5768], [3.5768, 1.7884, 5.3652], [5.3652, -0.0, 5.3652], [5.3652, 1.7884, 3.5768], [3.5768, -0.0, 7.1536], [3.5768, 1.7884, 8.942], [5.3652, -0.0, 8.942], [5.3652, 1.7884, 7.1536], [3.5768, 3.5768, -0.0], [3.5768, 5.3652, 1.7884], [5.3652, 3.5768, 1.7884], [5.3652, 5.3652, -0.0], [3.5768, 3.5768, 3.5768], [3.5768, 5.3652, 5.3652], [5.3652, 3.5768, 5.3652], [5.3652, 5.3652, 3.5768], [3.5768, 3.5768, 7.1536], [3.5768, 5.3652, 8.942], [5.3652, 3.5768, 8.942], [5.3652, 5.3652, 7.1536], [3.5768, 7.1536, -0.0], [3.5768, 8.942, 1.7884], [5.3652, 7.1536, 1.7884], [5.3652, 8.942, -0.0], [3.5768, 7.1536, 3.5768], [3.5768, 8.942, 5.3652], [5.3652, 7.1536, 5.3652], [5.3652, 8.942, 3.5768], [3.5768, 7.1536, 7.1536], [3.5768, 8.942, 8.942], [5.3652, 7.1536, 8.942], [5.3652, 8.942, 7.1536], [7.1536, -0.0, -0.0], [7.1536, 1.7884, 1.7884], [8.942, -0.0, 1.7884], [8.942, 1.7884, -0.0], [7.1536, -0.0, 3.5768], [7.1536, 1.7884, 5.3652], [8.942, -0.0, 5.3652], [8.942, 1.7884, 3.5768], [7.1536, -0.0, 7.1536], [7.1536, 1.7884, 8.942], [8.942, -0.0, 8.942], [8.942, 1.7884, 7.1536], [7.1536, 3.5768, -0.0], [7.1536, 5.3652, 1.7884], [8.942, 3.5768, 1.7884], [8.942, 5.3652, -0.0], [7.1536, 3.5768, 3.5768], [7.1536, 5.3652, 5.3652], [8.942, 3.5768, 5.3652], [8.942, 5.3652, 3.5768], [7.1536, 3.5768, 7.1536], [7.1536, 5.3652, 8.942], [8.942, 3.5768, 8.942], [8.942, 5.3652, 7.1536], [7.1536, 7.1536, -0.0], [7.1536, 8.942, 1.7884], [8.942, 7.1536, 1.7884], [8.942, 8.942, -0.0], [7.1536, 7.1536, 3.5768], [7.1536, 8.942, 5.3652], [8.942, 7.1536, 5.3652], [8.942, 8.942, 3.5768], [7.1536, 7.1536, 7.1536], [7.1536, 8.942, 8.942], [8.942, 7.1536, 8.942], [8.942, 8.942, 7.1536]]}}, {"cell": "grain with one Cr", "site": "in place of one Cu, 12 neighbours at 2.57 Å and the next at 3.57, +3.3 µB", "energy_from_the_grain_eV": 0.0, "dft_version": "0.2.0", "k_mesh": [6, 6, 6], "energy_eV": -712924.1511669991, "stress_GPa": [[-0.5362, -0.0, -0.0], [-0.0, -0.5362, -0.0], [-0.0, -0.0, -0.5362]], "total_site_moment_bohr_magnetons": 3.74, "start_made_by": "relaxation in the learned potential PET-OMat", "start_angstrom": {"symbols": ["Cr", "Cu", "Cu", "Cu", "Cu", "Cu", "Cu", "Cu", "Cu", "Cu", "Cu", "Cu", "Cu", "Cu", "Cu", "Cu", "Cu", "Cu", "Cu", "Cu", "Cu", "Cu", "Cu", "Cu", "Cu", "Cu", "Cu", "Cu", "Cu", "Cu", "Cu", "Cu", "Cu", "Cu", "Cu", "Cu", "Cu", "Cu", "Cu", "Cu", "Cu", "Cu", "Cu", "Cu", "Cu", "Cu", "Cu", "Cu", "Cu", "Cu", "Cu", "Cu", "Cu", "Cu", "Cu", "Cu", "Cu", "Cu", "Cu", "Cu", "Cu", "Cu", "Cu", "Cu", "Cu", "Cu", "Cu", "Cu", "Cu", "Cu", "Cu", "Cu", "Cu", "Cu", "Cu", "Cu", "Cu", "Cu", "Cu", "Cu", "Cu", "Cu", "Cu", "Cu", "Cu", "Cu", "Cu", "Cu", "Cu", "Cu", "Cu", "Cu", "Cu", "Cu", "Cu", "Cu", "Cu", "Cu", "Cu", "Cu", "Cu", "Cu", "Cu", "Cu", "Cu", "Cu", "Cu", "Cu"], "cell": [[10.7304, 0.0, 0.0], [0.0, 10.7304, 0.0], [0.0, 0.0, 10.7304]], "positions": [[0.001141, 0.002503, 0.005775], [0.001141, 1.805288, 1.80856], [1.803927, 0.002503, 1.80856], [1.803927, 1.805288, 0.005775], [0.001141, 0.002503, 3.57651], [0.001141, 1.789582, 5.370975], [1.788221, 0.002503, 5.370975], [1.792997, 1.794358, 3.587326], [0.001141, 0.002503, 7.16544], [0.001141, 1.805288, 8.93339], [1.803927, 0.002503, 8.93339], [1.792997, 1.794358, 7.154624], [0.001141, 3.573238, 0.005775], [0.001141, 5.367703, 1.792854], [1.792997, 3.584054, 1.79763], [1.788221, 5.367703, 0.005775], [0.001141, 3.586257, 3.589529], [0.001141, 5.367703, 5.370975], [1.790876, 3.580825, 5.370975], [1.790876, 5.367703, 3.584097], [0.001141, 3.586257, 7.152421], [0.001141, 5.367703, 8.949096], [1.792997, 3.584054, 8.94432], [1.790876, 5.367703, 7.157853], [0.001141, 7.162168, 0.005775], [0.001141, 8.930118, 1.80856], [1.792997, 7.151352, 1.79763], [1.803927, 8.930118, 0.005775], [0.001141, 7.149149, 3.589529], [0.001141, 8.945824, 5.370975], [1.790876, 7.154581, 5.370975], [1.792997, 8.941048, 3.587326], [0.001141, 7.149149, 7.152421], [0.001141, 8.930118, 8.93339], [1.792997, 7.151352, 8.94432], [1.792997, 8.941048, 7.154624], [3.571877, 0.002503, 0.005775], [3.582693, 1.794358, 1.79763], [5.366341, 0.002503, 1.792854], [5.366341, 1.789582, 0.005775], [3.584896, 0.002503, 3.589529], [3.579464, 1.792237, 5.370975], [5.366341, 0.002503, 5.370975], [5.366341, 1.792237, 3.584097], [3.584896, 0.002503, 7.152421], [3.582693, 1.794358, 8.94432], [5.366341, 0.002503, 8.949096], [5.366341, 1.792237, 7.157853], [3.584896, 3.586257, 0.005775], [3.579464, 5.367703, 1.795509], [5.366341, 3.580825, 1.795509], [5.366341, 5.367703, 0.005775], [3.579728, 3.581089, 3.584361], [3.57913, 5.367703, 5.370975], [5.366341, 3.580491, 5.370975], [5.366341, 5.367703, 3.583763], [3.579728, 3.581089, 7.157589], [3.579464, 5.367703, 8.946441], [5.366341, 3.580825, 8.946441], [5.366341, 5.367703, 7.158187], [3.584896, 7.149149, 0.005775], [3.582693, 8.941048, 1.79763], [5.366341, 7.154581, 1.795509], [5.366341, 8.945824, 0.005775], [3.579728, 7.154317, 3.584361], [3.579464, 8.943169, 5.370975], [5.366341, 7.154915, 5.370975], [5.366341, 8.943169, 3.584097], [3.579728, 7.154317, 7.157589], [3.582693, 8.941048, 8.94432], [5.366341, 7.154581, 8.946441], [5.366341, 8.943169, 7.157853], [7.160806, 0.002503, 0.005775], [7.14999, 1.794358, 1.79763], [8.928756, 0.002503, 1.80856], [8.928756, 1.805288, 0.005775], [7.147787, 0.002503, 3.589529], [7.153219, 1.792237, 5.370975], [8.944462, 0.002503, 5.370975], [8.939686, 1.794358, 3.587326], [7.147787, 0.002503, 7.152421], [7.14999, 1.794358, 8.94432], [8.928756, 0.002503, 8.93339], [8.939686, 1.794358, 7.154624], [7.147787, 3.586257, 0.005775], [7.153219, 5.367703, 1.795509], [8.939686, 3.584054, 1.79763], [8.944462, 5.367703, 0.005775], [7.152955, 3.581089, 3.584361], [7.153553, 5.367703, 5.370975], [8.941807, 3.580825, 5.370975], [8.941807, 5.367703, 3.584097], [7.152955, 3.581089, 7.157589], [7.153219, 5.367703, 8.946441], [8.939686, 3.584054, 8.94432], [8.941807, 5.367703, 7.157853], [7.147787, 7.149149, 0.005775], [7.14999, 8.941048, 1.79763], [8.939686, 7.151352, 1.79763], [8.928756, 8.930118, 0.005775], [7.152955, 7.154317, 3.584361], [7.153219, 8.943169, 5.370975], [8.941807, 7.154581, 5.370975], [8.939686, 8.941048, 3.587326], [7.152955, 7.154317, 7.157589], [7.14999, 8.941048, 8.94432], [8.939686, 7.151352, 8.94432], [8.939686, 8.941048, 7.154624]]}, "relaxed_by_dft_angstrom": {"symbols": ["Cr", "Cu", "Cu", "Cu", "Cu", "Cu", "Cu", "Cu", "Cu", "Cu", "Cu", "Cu", "Cu", "Cu", "Cu", "Cu", "Cu", "Cu", "Cu", "Cu", "Cu", "Cu", "Cu", "Cu", "Cu", "Cu", "Cu", "Cu", "Cu", "Cu", "Cu", "Cu", "Cu", "Cu", "Cu", "Cu", "Cu", "Cu", "Cu", "Cu", "Cu", "Cu", "Cu", "Cu", "Cu", "Cu", "Cu", "Cu", "Cu", "Cu", "Cu", "Cu", "Cu", "Cu", "Cu", "Cu", "Cu", "Cu", "Cu", "Cu", "Cu", "Cu", "Cu", "Cu", "Cu", "Cu", "Cu", "Cu", "Cu", "Cu", "Cu", "Cu", "Cu", "Cu", "Cu", "Cu", "Cu", "Cu", "Cu", "Cu", "Cu", "Cu", "Cu", "Cu", "Cu", "Cu", "Cu", "Cu", "Cu", "Cu", "Cu", "Cu", "Cu", "Cu", "Cu", "Cu", "Cu", "Cu", "Cu", "Cu", "Cu", "Cu", "Cu", "Cu", "Cu", "Cu", "Cu", "Cu"], "cell": [[10.7304, 0.0, 0.0], [0.0, 10.7304, 0.0], [0.0, 0.0, 10.7304]], "positions": [[0.001141, 0.002503, 0.005775], [0.001141, 1.817615, 1.820887], [1.816253, 0.002503, 1.820887], [1.816253, 1.817615, 0.005775], [0.001141, 0.002503, 3.576284], [0.001141, 1.78997, 5.370975], [1.788608, 0.002503, 5.370975], [1.794179, 1.795541, 3.589548], [0.001141, 0.002503, 7.165666], [0.001141, 1.817615, 8.921063], [1.816253, 0.002503, 8.921063], [1.794179, 1.795541, 7.152402], [0.001141, 3.573012, 0.005775], [0.001141, 5.367703, 1.793242], [1.794179, 3.586276, 1.798813], [1.788608, 5.367703, 0.005775], [0.001141, 3.589867, 3.593139], [0.001141, 5.367703, 5.370975], [1.792197, 3.58168, 5.370975], [1.792197, 5.367703, 3.584952], [0.001141, 3.589867, 7.148811], [0.001141, 5.367703, 8.948708], [1.794179, 3.586276, 8.943137], [1.792197, 5.367703, 7.156998], [0.001141, 7.162394, 0.005775], [0.001141, 8.917791, 1.820887], [1.794179, 7.14913, 1.798813], [1.816253, 8.917791, 0.005775], [0.001141, 7.145539, 3.593139], [0.001141, 8.945436, 5.370975], [1.792197, 7.153726, 5.370975], [1.794179, 8.939865, 3.589548], [0.001141, 7.145539, 7.148811], [0.001141, 8.917791, 8.921063], [1.794179, 7.14913, 8.943137], [1.794179, 8.939865, 7.152402], [3.57165, 0.002503, 0.005775], [3.584915, 1.795541, 1.798813], [5.366341, 0.002503, 1.793242], [5.366341, 1.78997, 0.005775], [3.588506, 0.002503, 3.593139], [3.580319, 1.793559, 5.370975], [5.366341, 0.002503, 5.370975], [5.366341, 1.793559, 3.584952], [3.588506, 0.002503, 7.148811], [3.584915, 1.795541, 8.943137], [5.366341, 0.002503, 8.948708], [5.366341, 1.793559, 7.156998], [3.588506, 3.589867, 0.005775], [3.580319, 5.367703, 1.796831], [5.366341, 3.58168, 1.796831], [5.366341, 5.367703, 0.005775], [3.580271, 3.581633, 3.584905], [3.579808, 5.367703, 5.370975], [5.366341, 3.58117, 5.370975], [5.366341, 5.367703, 3.584442], [3.580271, 3.581633, 7.157045], [3.580319, 5.367703, 8.945119], [5.366341, 3.58168, 8.945119], [5.366341, 5.367703, 7.157508], [3.588506, 7.145539, 0.005775], [3.584915, 8.939865, 1.798813], [5.366341, 7.153726, 1.796831], [5.366341, 8.945436, 0.005775], [3.580271, 7.153773, 3.584905], [3.580319, 8.941847, 5.370975], [5.366341, 7.154236, 5.370975], [5.366341, 8.941847, 3.584952], [3.580271, 7.153773, 7.157045], [3.584915, 8.939865, 8.943137], [5.366341, 7.153726, 8.945119], [5.366341, 8.941847, 7.156998], [7.161033, 0.002503, 0.005775], [7.147768, 1.795541, 1.798813], [8.916429, 0.002503, 1.820887], [8.916429, 1.817615, 0.005775], [7.144177, 0.002503, 3.593139], [7.152364, 1.793559, 5.370975], [8.944074, 0.002503, 5.370975], [8.938504, 1.795541, 3.589548], [7.144177, 0.002503, 7.148811], [7.147768, 1.795541, 8.943137], [8.916429, 0.002503, 8.921063], [8.938504, 1.795541, 7.152402], [7.144177, 3.589867, 0.005775], [7.152364, 5.367703, 1.796831], [8.938504, 3.586276, 1.798813], [8.944074, 5.367703, 0.005775], [7.152411, 3.581633, 3.584905], [7.152875, 5.367703, 5.370975], [8.940486, 3.58168, 5.370975], [8.940486, 5.367703, 3.584952], [7.152411, 3.581633, 7.157045], [7.152364, 5.367703, 8.945119], [8.938504, 3.586276, 8.943137], [8.940486, 5.367703, 7.156998], [7.144177, 7.145539, 0.005775], [7.147768, 8.939865, 1.798813], [8.938504, 7.14913, 1.798813], [8.916429, 8.917791, 0.005775], [7.152411, 7.153773, 3.584905], [7.152364, 8.941847, 5.370975], [8.940486, 7.153726, 5.370975], [8.938504, 8.939865, 3.589548], [7.152411, 7.153773, 7.157045], [7.147768, 8.939865, 8.943137], [8.938504, 7.14913, 8.943137], [8.938504, 8.939865, 7.152402]]}}, {"cell": "clean Σ5(210) tilt boundary", "dft_version": "0.2.0", "k_mesh": [5, 4, 2], "energy_eV": -583541.2245810655, "stress_GPa": [[1.6863, 0.0022, -0.0422], [0.0022, 2.2322, -0.0148], [-0.0422, -0.0148, 0.4077]], "total_site_moment_bohr_magnetons": 0.0, "start_made_by": "relaxation in the learned potential PET-OMat", "start_angstrom": {"symbols": ["Cu", "Cu", "Cu", "Cu", "Cu", "Cu", "Cu", "Cu", "Cu", "Cu", "Cu", "Cu", "Cu", "Cu", "Cu", "Cu", "Cu", "Cu", "Cu", "Cu", "Cu", "Cu", "Cu", "Cu", "Cu", "Cu", "Cu", "Cu", "Cu", "Cu", "Cu", "Cu", "Cu", "Cu", "Cu", "Cu", "Cu", "Cu", "Cu", "Cu", "Cu", "Cu", "Cu", "Cu", "Cu", "Cu", "Cu", "Cu", "Cu", "Cu", "Cu", "Cu", "Cu", "Cu", "Cu", "Cu", "Cu", "Cu", "Cu", "Cu", "Cu", "Cu", "Cu", "Cu", "Cu", "Cu", "Cu", "Cu", "Cu", "Cu", "Cu", "Cu", "Cu", "Cu", "Cu", "Cu", "Cu", "Cu", "Cu", "Cu", "Cu", "Cu", "Cu", "Cu", "Cu", "Cu", "Cu", "Cu"], "cell": [[7.1536, 0.0, 0.0], [0.0, 7.997968, -0.0], [1.758593, 0.866447, 18.300013]], "positions": [[3.562939, 0.94351, 14.136372], [5.345896, 2.512504, 15.267033], [3.558247, 4.099285, 15.811182], [3.557075, 1.659672, 16.693875], [5.344671, 3.305756, 17.542357], [7.162472, 0.019972, 0.011272], [1.796867, 1.599619, 0.7802], [3.584463, 3.245703, 1.628682], [3.583291, 0.806091, 2.511375], [1.795642, 2.392871, 3.055524], [1.790199, 7.960849, 4.186185], [5.35631, 2.478692, 12.999108], [3.5673, 4.066663, 12.468196], [3.568505, 1.630725, 11.571535], [5.35801, 3.269943, 10.727348], [1.781552, 0.850951, 9.980081], [3.570769, 2.452688, 9.161279], [5.359986, 4.054424, 8.342476], [1.783528, 1.635432, 7.595209], [3.573033, 3.27465, 6.751022], [3.574239, 0.838712, 5.854361], [1.785228, 2.426683, 5.32345], [5.351339, 4.942494, 14.136372], [7.134296, 6.511488, 15.267033], [5.346647, 8.098268, 15.811182], [5.345475, 5.658656, 16.693875], [7.133071, 7.30474, 17.542357], [1.797272, 4.018956, 0.011272], [3.585267, 5.598603, 0.7802], [5.372863, 7.244687, 1.628682], [5.371691, 4.805074, 2.511375], [3.584042, 6.391855, 3.055524], [3.578599, 3.961865, 4.186185], [7.14471, 6.477676, 12.999108], [5.3557, 8.065647, 12.468196], [5.356905, 5.629709, 11.571535], [7.14641, 7.268927, 10.727348], [3.569952, 4.849935, 9.980081], [5.359169, 6.451671, 9.161279], [7.148386, 8.053408, 8.342476], [3.571928, 5.634416, 7.595209], [5.361433, 7.273634, 6.751022], [5.362639, 4.837696, 5.854361], [3.573628, 6.425667, 5.32345], [7.139739, 0.94351, 14.136372], [1.769096, 2.512504, 15.267033], [7.135047, 4.099285, 15.811182], [7.133875, 1.659672, 16.693875], [1.767871, 3.305756, 17.542357], [3.585672, 0.019972, 0.011272], [5.373667, 1.599619, 0.7802], [7.161263, 3.245703, 1.628682], [7.160091, 0.806091, 2.511375], [5.372442, 2.392871, 3.055524], [5.366999, 7.960849, 4.186185], [1.77951, 2.478692, 12.999108], [7.1441, 4.066663, 12.468196], [7.145305, 1.630725, 11.571535], [1.78121, 3.269943, 10.727348], [5.358352, 0.850951, 9.980081], [7.147569, 2.452688, 9.161279], [1.783186, 4.054424, 8.342476], [5.360328, 1.635432, 7.595209], [7.149833, 3.27465, 6.751022], [7.151039, 0.838712, 5.854361], [5.362028, 2.426683, 5.32345], [1.774539, 4.942494, 14.136372], [3.557496, 6.511488, 15.267033], [1.769847, 8.098268, 15.811182], [1.768675, 5.658656, 16.693875], [3.556271, 7.30474, 17.542357], [5.374072, 4.018956, 0.011272], [7.162067, 5.598603, 0.7802], [1.796063, 7.244687, 1.628682], [1.794891, 4.805074, 2.511375], [7.160842, 6.391855, 3.055524], [7.155399, 3.961865, 4.186185], [3.56791, 6.477676, 12.999108], [1.7789, 8.065647, 12.468196], [1.780105, 5.629709, 11.571535], [3.56961, 7.268927, 10.727348], [7.146752, 4.849935, 9.980081], [1.782369, 6.451671, 9.161279], [3.571586, 8.053408, 8.342476], [7.148728, 5.634416, 7.595209], [1.784633, 7.273634, 6.751022], [1.785839, 4.837696, 5.854361], [7.150428, 6.425667, 5.32345]]}, "relaxed_by_dft_angstrom": {"symbols": ["Cu", "Cu", "Cu", "Cu", "Cu", "Cu", "Cu", "Cu", "Cu", "Cu", "Cu", "Cu", "Cu", "Cu", "Cu", "Cu", "Cu", "Cu", "Cu", "Cu", "Cu", "Cu", "Cu", "Cu", "Cu", "Cu", "Cu", "Cu", "Cu", "Cu", "Cu", "Cu", "Cu", "Cu", "Cu", "Cu", "Cu", "Cu", "Cu", "Cu", "Cu", "Cu", "Cu", "Cu", "Cu", "Cu", "Cu", "Cu", "Cu", "Cu", "Cu", "Cu", "Cu", "Cu", "Cu", "Cu", "Cu", "Cu", "Cu", "Cu", "Cu", "Cu", "Cu", "Cu", "Cu", "Cu", "Cu", "Cu", "Cu", "Cu", "Cu", "Cu", "Cu", "Cu", "Cu", "Cu", "Cu", "Cu", "Cu", "Cu", "Cu", "Cu", "Cu", "Cu", "Cu", "Cu", "Cu", "Cu"], "cell": [[7.1536, 0.0, 0.0], [0.0, 7.997968, 0.0], [1.758593, 0.866447, 18.300013]], "positions": [[3.562939, 0.94351, 14.136372], [5.345896, 2.512504, 15.267033], [3.558247, 4.099284, 15.811182], [3.557075, 1.659672, 16.693875], [5.344671, 3.305756, 17.542357], [7.162473, 0.019972, 0.011272], [1.796867, 1.599619, 0.7802], [3.584463, 3.245703, 1.628682], [3.583291, 0.806091, 2.511375], [1.795642, 2.392871, 3.055524], [1.790199, 7.960849, 4.186185], [5.35631, 2.478692, 12.999108], [3.5673, 4.066663, 12.468196], [3.568505, 1.630725, 11.571535], [5.35801, 3.269943, 10.727348], [1.781552, 0.850951, 9.980081], [3.570769, 2.452687, 9.161279], [5.359986, 4.054424, 8.342476], [1.783528, 1.635432, 7.595209], [3.573033, 3.27465, 6.751022], [3.574239, 0.838712, 5.854361], [1.785228, 2.426683, 5.32345], [5.351339, 4.942494, 14.136372], [7.134296, 6.511488, 15.267033], [5.346647, 8.098268, 15.811182], [5.345475, 5.658656, 16.693875], [7.133071, 7.30474, 17.542357], [1.797273, 4.018956, 0.011272], [3.585267, 5.598603, 0.7802], [5.372863, 7.244687, 1.628682], [5.371691, 4.805075, 2.511375], [3.584042, 6.391855, 3.055524], [3.578599, 3.961865, 4.186185], [7.14471, 6.477676, 12.999108], [5.3557, 8.065647, 12.468196], [5.356905, 5.629709, 11.571535], [7.14641, 7.268927, 10.727348], [3.569952, 4.849935, 9.980081], [5.359169, 6.451672, 9.161279], [7.148386, 8.053408, 8.342476], [3.571928, 5.634416, 7.595209], [5.361433, 7.273634, 6.751022], [5.362639, 4.837696, 5.854361], [3.573628, 6.425667, 5.32345], [7.139739, 0.94351, 14.136372], [1.769096, 2.512504, 15.267033], [7.135047, 4.099284, 15.811182], [7.133875, 1.659672, 16.693875], [1.767871, 3.305756, 17.542357], [3.585673, 0.019972, 0.011272], [5.373667, 1.599619, 0.7802], [7.161263, 3.245703, 1.628682], [7.160091, 0.806091, 2.511375], [5.372442, 2.392871, 3.055524], [5.366999, 7.960849, 4.186185], [1.77951, 2.478692, 12.999108], [7.1441, 4.066663, 12.468196], [7.145305, 1.630725, 11.571535], [1.78121, 3.269943, 10.727348], [5.358352, 0.850951, 9.980081], [7.147569, 2.452687, 9.161279], [1.783186, 4.054424, 8.342476], [5.360328, 1.635432, 7.595209], [7.149833, 3.27465, 6.751022], [7.151039, 0.838712, 5.854361], [5.362028, 2.426683, 5.32345], [1.774539, 4.942494, 14.136372], [3.557496, 6.511488, 15.267033], [1.769847, 8.098268, 15.811182], [1.768675, 5.658656, 16.693875], [3.556271, 7.30474, 17.542357], [5.374073, 4.018956, 0.011272], [7.162067, 5.598603, 0.7802], [1.796063, 7.244687, 1.628682], [1.794891, 4.805075, 2.511375], [7.160842, 6.391855, 3.055524], [7.155399, 3.961865, 4.186185], [3.56791, 6.477676, 12.999108], [1.7789, 8.065647, 12.468196], [1.780105, 5.629709, 11.571535], [3.56961, 7.268927, 10.727348], [7.146752, 4.849935, 9.980081], [1.782369, 6.451672, 9.161279], [3.571586, 8.053408, 8.342476], [7.148728, 5.634416, 7.595209], [1.784633, 7.273634, 6.751022], [1.785839, 4.837696, 5.854361], [7.150428, 6.425667, 5.32345]]}}, {"cell": "Σ5(210) tilt boundary with one Cr", "site": "in place of one Cu, 0.0 Å from site 3, 12 neighbours at 2.65–2.75 Å and the next at 3.49, +3.6 µB", "energy_from_the_grain_eV": -0.399, "dft_version": "0.2.0", "k_mesh": [5, 4, 2], "energy_eV": -580292.3991448376, "stress_GPa": [[1.123, 0.0027, -0.057], [0.0027, 1.7717, 0.0342], [-0.057, 0.0342, -0.4855]], "total_site_moment_bohr_magnetons": 3.78, "start_made_by": "relaxation in the learned potential PET-OMat", "start_angstrom": {"symbols": ["Cu", "Cu", "Cu", "Cu", "Cu", "Cu", "Cu", "Cu", "Cu", "Cu", "Cu", "Cu", "Cu", "Cu", "Cu", "Cu", "Cu", "Cu", "Cu", "Cu", "Cu", "Cu", "Cu", "Cu", "Cu", "Cu", "Cu", "Cu", "Cu", "Cu", "Cu", "Cu", "Cu", "Cu", "Cu", "Cu", "Cu", "Cu", "Cu", "Cu", "Cu", "Cu", "Cu", "Cu", "Cu", "Cu", "Cu", "Cu", "Cu", "Cu", "Cu", "Cu", "Cu", "Cu", "Cu", "Cu", "Cu", "Cu", "Cu", "Cu", "Cu", "Cu", "Cu", "Cu", "Cu", "Cu", "Cu", "Cu", "Cu", "Cu", "Cu", "Cu", "Cu", "Cu", "Cu", "Cu", "Cr", "Cu", "Cu", "Cu", "Cu", "Cu", "Cu", "Cu", "Cu", "Cu", "Cu", "Cu"], "cell": [[7.1536, 0.0, 0.0], [0.0, 7.997968, 0.0], [1.758593, 0.866447, 18.300013]], "positions": [[3.564638, 0.943732, 14.141872], [5.346399, 2.505418, 15.269642], [3.557753, 4.094465, 15.799977], [3.554327, 1.658894, 16.694405], [5.344517, 3.303672, 17.533454], [7.162213, 0.024648, 0.020712], [1.794609, 1.601988, 0.777691], [3.583639, 3.246719, 1.598775], [3.582104, 0.793873, 2.487455], [1.830106, 2.397568, 3.054962], [1.803624, 7.96923, 4.191156], [5.356379, 2.481679, 13.006608], [3.567281, 4.069703, 12.479059], [3.56867, 1.6314, 11.584401], [5.358527, 3.273061, 10.743193], [1.780198, 0.853741, 9.994876], [3.571057, 2.452545, 9.184037], [5.361344, 4.055916, 8.370371], [1.782017, 1.637891, 7.612351], [3.573642, 3.274516, 6.794279], [3.575122, 0.823138, 5.890637], [1.82398, 2.426706, 5.338845], [5.351721, 4.944455, 14.138622], [7.133986, 6.510957, 15.270156], [5.345799, 8.095026, 15.815959], [5.345377, 5.657012, 16.688676], [7.138873, 7.308491, 17.542206], [1.79639, 4.017627, -0.00839], [3.584646, 5.610429, 0.763694], [5.37668, 7.252598, 1.628991], [5.354624, 4.812132, 2.465531], [3.583275, 6.396523, 3.056274], [3.57798, 3.992511, 4.191276], [7.1443, 6.48089, 13.004502], [5.355183, 8.067896, 12.478774], [5.357089, 5.634011, 11.580035], [7.146663, 7.273794, 10.73697], [3.570247, 4.854355, 9.995859], [5.363134, 6.458464, 9.172894], [7.148773, 8.059397, 8.34695], [3.572399, 5.647828, 7.620816], [5.367313, 7.280945, 6.760329], [5.345893, 4.844258, 5.90962], [3.573595, 6.428171, 5.331178], [7.138809, 0.941897, 14.1432], [1.768776, 2.505698, 15.266651], [7.135548, 4.095132, 15.799462], [7.136268, 1.65835, 16.694324], [1.7673, 3.304048, 17.53273], [3.585305, 0.023318, 0.006705], [5.374678, 1.601422, 0.77753], [7.160251, 3.238426, 1.616537], [7.159852, 0.835372, 2.543174], [5.33563, 2.396038, 3.054396], [5.353747, 7.968634, 4.191127], [1.779473, 2.481382, 13.004611], [7.144414, 4.069846, 12.477187], [7.145238, 1.630905, 11.58653], [1.780661, 3.2734, 10.742202], [5.360237, 0.8537, 9.994801], [7.147582, 2.452662, 9.183738], [1.782446, 4.056249, 8.370029], [5.362513, 1.637621, 7.611874], [7.15028, 3.267402, 6.774181], [7.151657, 0.866515, 5.8329], [5.325352, 2.427648, 5.338458], [1.774581, 4.945262, 14.138889], [3.557434, 6.509846, 15.270311], [1.770297, 8.095703, 15.810743], [1.768253, 5.657501, 16.69071], [3.549952, 7.308526, 17.542261], [5.374026, 4.017711, -0.008354], [7.161575, 5.596005, 0.780198], [1.790971, 7.25264, 1.628849], [1.810545, 4.812467, 2.465511], [7.159865, 6.403188, 3.054204], [7.154669, 3.940541, 4.192877], [3.568067, 6.480768, 13.004593], [1.779445, 8.0678, 12.479853], [1.780067, 5.633705, 11.580623], [3.569567, 7.272862, 10.736475], [7.146823, 4.854658, 9.993159], [1.778895, 6.458287, 9.172898], [3.571951, 8.059266, 8.357987], [7.148969, 5.635817, 7.606047], [1.779588, 7.281617, 6.7602], [1.803238, 4.843421, 5.910318], [7.151318, 6.432138, 5.331334]]}, "relaxed_by_dft_angstrom": {"symbols": ["Cu", "Cu", "Cu", "Cu", "Cu", "Cu", "Cu", "Cu", "Cu", "Cu", "Cu", "Cu", "Cu", "Cu", "Cu", "Cu", "Cu", "Cu", "Cu", "Cu", "Cu", "Cu", "Cu", "Cu", "Cu", "Cu", "Cu", "Cu", "Cu", "Cu", "Cu", "Cu", "Cu", "Cu", "Cu", "Cu", "Cu", "Cu", "Cu", "Cu", "Cu", "Cu", "Cu", "Cu", "Cu", "Cu", "Cu", "Cu", "Cu", "Cu", "Cu", "Cu", "Cu", "Cu", "Cu", "Cu", "Cu", "Cu", "Cu", "Cu", "Cu", "Cu", "Cu", "Cu", "Cu", "Cu", "Cu", "Cu", "Cu", "Cu", "Cu", "Cu", "Cu", "Cu", "Cu", "Cu", "Cr", "Cu", "Cu", "Cu", "Cu", "Cu", "Cu", "Cu", "Cu", "Cu", "Cu", "Cu"], "cell": [[7.1536, 0.0, 0.0], [0.0, 7.997968, 0.0], [1.758593, 0.866447, 18.300013]], "positions": [[3.564236, 0.932328, 14.141348], [5.346153, 2.495535, 15.266259], [3.558343, 4.086805, 15.806229], [3.553942, 1.655362, 16.690648], [5.344588, 3.300472, 17.527513], [7.161831, 0.026974, 0.018308], [1.794771, 1.606733, 0.773189], [3.583313, 3.252709, 1.588748], [3.581827, 0.793565, 2.467033], [1.846655, 2.400894, 3.052416], [1.803322, 7.980825, 4.191683], [5.355508, 2.475414, 13.008744], [3.56747, 4.063609, 12.4702], [3.569414, 1.627889, 11.589174], [5.359016, 3.269294, 10.747308], [1.78002, 0.852714, 10.000168], [3.571134, 2.452411, 9.189788], [5.362098, 4.057039, 8.379507], [1.78293, 1.641357, 7.618044], [3.573606, 3.278412, 6.802466], [3.574474, 0.817976, 5.909116], [1.839646, 2.423858, 5.342617], [5.351038, 4.934977, 14.136535], [7.135167, 6.503287, 15.265559], [5.346782, 8.087115, 15.825998], [5.345774, 5.653118, 16.68148], [7.140657, 7.306048, 17.537564], [1.795414, 4.017745, -0.019733], [3.584405, 5.618817, 0.753571], [5.377342, 7.258923, 1.62435], [5.348386, 4.822699, 2.423038], [3.583161, 6.402368, 3.055628], [3.57871, 4.011727, 4.191619], [7.144758, 6.474996, 13.004459], [5.355292, 8.061439, 12.471358], [5.357507, 5.63112, 11.583883], [7.146539, 7.271565, 10.737835], [3.570572, 4.853428, 10.001796], [5.365249, 6.459149, 9.176175], [7.148837, 8.06145, 8.348203], [3.572642, 5.656215, 7.630281], [5.368055, 7.284784, 6.762747], [5.33935, 4.849503, 5.949609], [3.574018, 6.427415, 5.330652], [7.138759, 0.932891, 14.141673], [1.769894, 2.49753, 15.261865], [7.135355, 4.086785, 15.803921], [7.137162, 1.655757, 16.690311], [1.767776, 3.299499, 17.525998], [3.585205, 0.024963, -0.000176], [5.374107, 1.606886, 0.773283], [7.160096, 3.237012, 1.604517], [7.159049, 0.850673, 2.529114], [5.31748, 2.40023, 3.052277], [5.352852, 7.981437, 4.191361], [1.780371, 2.474223, 13.005554], [7.14431, 4.063301, 12.471323], [7.144729, 1.627382, 11.592922], [1.780497, 3.269297, 10.746082], [5.360411, 0.852413, 10.000075], [7.147836, 2.450715, 9.191191], [1.781828, 4.057198, 8.379597], [5.362048, 1.641127, 7.618183], [7.150412, 3.261631, 6.787394], [7.1516, 0.874892, 5.848386], [5.309594, 2.423988, 5.342665], [1.775329, 4.935264, 14.136799], [3.557558, 6.502911, 15.266257], [1.770084, 8.089509, 15.822742], [1.768555, 5.653273, 16.683588], [3.548398, 7.305926, 17.538085], [5.374984, 4.01743, -0.02098], [7.161007, 5.600452, 0.775665], [1.789486, 7.25848, 1.624369], [1.816619, 4.822936, 2.425826], [7.159248, 6.42347, 3.051562], [7.154505, 3.947235, 4.194987], [3.567762, 6.474963, 13.005026], [1.77958, 8.061326, 12.470568], [1.779835, 5.630215, 11.583896], [3.569685, 7.268863, 10.737414], [7.14662, 4.85374, 9.999766], [1.776937, 6.458654, 9.176746], [3.571909, 8.061151, 8.363181], [7.149367, 5.638154, 7.609169], [1.778878, 7.284677, 6.763449], [1.80952, 4.849565, 5.949858], [7.151012, 6.445582, 5.333106]]}}, {"cell": "Σ5(210) tilt boundary with one Cr", "site": "in place of one Cu, 0.4 Å from site 2, 15 neighbours at 2.51–3.22 Å and the next at 3.59, +3.4 µB", "energy_from_the_grain_eV": -0.325, "dft_version": "0.2.0", "k_mesh": [5, 4, 2], "energy_eV": -580292.3377134542, "stress_GPa": [[1.0623, 0.0019, -0.0609], [0.0019, 1.4372, -0.4092], [-0.0609, -0.4092, 0.1831]], "total_site_moment_bohr_magnetons": 3.68, "start_made_by": "relaxation in the learned potential PET-OMat", "start_angstrom": {"symbols": ["Cu", "Cu", "Cu", "Cu", "Cu", "Cu", "Cu", "Cu", "Cu", "Cu", "Cu", "Cu", "Cu", "Cu", "Cu", "Cu", "Cu", "Cu", "Cu", "Cu", "Cu", "Cu", "Cu", "Cu", "Cu", "Cu", "Cu", "Cu", "Cu", "Cu", "Cu", "Cu", "Cu", "Cu", "Cu", "Cu", "Cu", "Cu", "Cu", "Cu", "Cu", "Cu", "Cu", "Cu", "Cu", "Cu", "Cu", "Cu", "Cu", "Cu", "Cu", "Cu", "Cu", "Cu", "Cu", "Cu", "Cu", "Cu", "Cu", "Cu", "Cu", "Cu", "Cu", "Cu", "Cu", "Cu", "Cu", "Cu", "Cu", "Cu", "Cu", "Cu", "Cu", "Cu", "Cu", "Cu", "Cu", "Cu", "Cu", "Cu", "Cu", "Cu", "Cu", "Cu", "Cu", "Cu", "Cr", "Cu"], "cell": [[7.1536, 0.0, 0.0], [0.0, 7.997968, 0.0], [1.758593, 0.866447, 18.300013]], "positions": [[3.563822, 0.940064, 14.139703], [5.346099, 2.419812, 15.276792], [3.55848, 4.006405, 15.801886], [3.556633, 1.558026, 16.700804], [5.342472, 3.198698, 17.546474], [7.161668, -0.096615, 0.01851], [1.795923, 1.476977, 0.78756], [3.577512, 3.117167, 1.623638], [3.574099, 0.671153, 2.499702], [1.794325, 2.248493, 3.073614], [1.789831, 7.876754, 4.207111], [5.356349, 2.558767, 13.010689], [3.566171, 4.146733, 12.458817], [3.569229, 1.717815, 11.580664], [5.358477, 3.362266, 10.732098], [1.781849, 0.950768, 9.994221], [3.56727, 2.563127, 9.169429], [5.360364, 4.167325, 8.342893], [1.7839, 1.752791, 7.610228], [3.568501, 3.389625, 6.743515], [3.566988, 0.967816, 5.87599], [1.785095, 2.519711, 5.32935], [5.351375, 4.93783, 14.143], [7.13434, 6.419452, 15.290348], [5.346884, 8.004876, 15.803147], [5.343431, 5.561773, 16.710982], [7.132529, 7.20033, 17.565674], [1.796529, 3.909189, 0.021005], [3.577802, 5.487537, 0.807824], [5.371539, 7.119346, 1.666433], [5.370338, 4.68689, 2.4686], [3.572611, 6.241786, 3.117883], [3.636245, 3.853246, 4.1446], [7.144809, 6.553435, 13.023515], [5.355857, 8.143805, 12.463278], [5.357434, 5.711755, 11.586983], [7.150861, 7.356452, 10.748878], [3.567925, 4.948284, 9.979421], [5.359713, 6.548812, 9.191423], [7.162609, 8.161514, 8.370429], [3.569078, 5.741004, 7.588215], [5.362435, 7.419665, 6.839686], [5.362116, 4.915896, 5.826273], [3.681327, 6.615235, 5.358416], [7.138747, 0.941544, 14.139243], [1.769713, 2.41993, 15.276161], [7.135104, 4.005573, 15.802388], [7.134155, 1.556139, 16.699887], [1.769236, 3.198759, 17.546139], [3.585362, -0.096209, 0.018544], [5.373108, 1.476541, 0.781897], [7.166219, 3.117431, 1.623636], [7.167009, 0.67124, 2.499538], [5.371046, 2.273034, 3.050484], [5.367075, 8.019445, 4.178747], [1.779748, 2.558519, 13.010046], [7.14539, 4.146556, 12.459328], [7.145125, 1.718279, 11.580566], [1.781319, 3.365523, 10.730455], [5.358873, 0.94611, 9.991606], [7.15188, 2.563107, 9.169246], [1.784221, 4.173192, 8.311703], [5.361177, 1.758815, 7.626929], [7.155372, 3.390006, 6.743517], [7.158385, 0.966105, 5.87592], [5.363513, 2.487567, 5.334925], [1.774173, 4.938997, 14.143083], [3.558295, 6.420349, 15.286452], [1.769823, 8.004525, 15.801541], [1.770387, 5.56192, 16.710658], [3.555706, 7.201539, 17.559806], [5.373692, 3.906959, 0.009142], [7.167885, 5.487674, 0.807908], [1.795061, 7.111764, 1.655062], [1.793585, 4.662405, 2.551739], [7.169289, 6.242146, 3.11749], [7.096915, 3.85479, 4.144761], [3.567789, 6.553596, 13.020696], [1.778603, 8.145361, 12.46875], [1.779811, 5.715144, 11.583308], [3.565466, 7.356514, 10.747564], [7.149597, 4.94833, 9.979361], [1.782733, 6.549022, 9.169754], [3.558414, 8.161736, 8.3698], [7.152807, 5.740795, 7.58836], [1.785051, 7.383799, 6.75485], [1.787309, 5.024966, 5.583013], [7.045173, 6.612346, 5.358024]]}, "relaxed_by_dft_angstrom": {"symbols": ["Cu", "Cu", "Cu", "Cu", "Cu", "Cu", "Cu", "Cu", "Cu", "Cu", "Cu", "Cu", "Cu", "Cu", "Cu", "Cu", "Cu", "Cu", "Cu", "Cu", "Cu", "Cu", "Cu", "Cu", "Cu", "Cu", "Cu", "Cu", "Cu", "Cu", "Cu", "Cu", "Cu", "Cu", "Cu", "Cu", "Cu", "Cu", "Cu", "Cu", "Cu", "Cu", "Cu", "Cu", "Cu", "Cu", "Cu", "Cu", "Cu", "Cu", "Cu", "Cu", "Cu", "Cu", "Cu", "Cu", "Cu", "Cu", "Cu", "Cu", "Cu", "Cu", "Cu", "Cu", "Cu", "Cu", "Cu", "Cu", "Cu", "Cu", "Cu", "Cu", "Cu", "Cu", "Cu", "Cu", "Cu", "Cu", "Cu", "Cu", "Cu", "Cu", "Cu", "Cu", "Cu", "Cu", "Cr", "Cu"], "cell": [[7.1536, 0.0, 0.0], [0.0, 7.997968, 0.0], [1.758593, 0.866447, 18.300013]], "positions": [[3.564988, 0.931066, 14.138977], [5.347041, 2.413007, 15.272457], [3.558065, 4.001068, 15.809807], [3.55686, 1.555761, 16.698237], [5.342335, 3.19642, 17.54003], [7.162392, -0.095737, 0.019206], [1.795627, 1.481209, 0.783324], [3.579313, 3.118837, 1.612625], [3.570534, 0.678039, 2.484979], [1.794676, 2.262423, 3.069745], [1.789794, 7.897794, 4.214783], [5.356636, 2.554054, 13.010954], [3.566909, 4.141093, 12.448842], [3.56991, 1.715259, 11.58484], [5.35783, 3.360071, 10.731532], [1.781749, 0.952551, 10.004565], [3.567038, 2.565798, 9.172168], [5.360204, 4.171007, 8.34146], [1.78379, 1.760891, 7.620112], [3.570078, 3.387551, 6.744223], [3.574472, 0.972309, 5.911832], [1.785569, 2.48886, 5.326825], [5.351699, 4.930889, 14.141022], [7.134396, 6.417861, 15.289423], [5.346276, 8.00021, 15.818659], [5.344324, 5.559974, 16.707695], [7.133134, 7.200675, 17.566472], [1.796481, 3.911002, 0.013181], [3.579117, 5.493965, 0.806849], [5.372091, 7.122557, 1.673832], [5.370629, 4.695084, 2.450339], [3.565951, 6.243079, 3.127366], [3.651676, 3.827692, 4.117469], [7.144736, 6.545833, 13.026388], [5.355699, 8.137429, 12.456967], [5.357945, 5.708957, 11.592283], [7.152063, 7.352502, 10.752682], [3.567182, 4.948939, 9.983545], [5.359546, 6.549555, 9.201279], [7.166883, 8.164205, 8.38166], [3.573101, 5.747257, 7.593415], [5.362288, 7.42212, 6.86556], [5.362744, 4.913032, 5.837361], [3.709069, 6.640879, 5.362101], [7.137534, 0.930815, 14.13878], [1.769297, 2.413078, 15.27107], [7.135528, 4.001242, 15.809686], [7.1343, 1.553772, 16.696863], [1.769802, 3.19649, 17.539617], [3.584525, -0.095829, 0.018744], [5.372987, 1.478076, 0.774294], [7.164263, 3.118356, 1.613355], [7.170379, 0.678404, 2.486887], [5.369994, 2.275527, 3.041471], [5.365835, 8.038221, 4.170448], [1.779891, 2.553155, 13.009542], [7.145191, 4.14089, 12.449632], [7.144465, 1.715216, 11.585326], [1.781602, 3.363627, 10.731445], [5.358971, 0.946521, 9.997498], [7.151903, 2.56578, 9.172844], [1.783937, 4.17751, 8.317866], [5.360935, 1.763628, 7.633128], [7.153777, 3.387551, 6.744988], [7.150816, 0.971439, 5.910874], [5.363377, 2.483608, 5.330796], [1.774117, 4.932293, 14.140582], [3.558545, 6.416638, 15.286102], [1.77029, 8.000475, 15.817094], [1.769948, 5.560171, 16.707238], [3.555591, 7.199736, 17.560586], [5.373705, 3.908296, 0.002084], [7.16618, 5.493559, 0.806981], [1.794614, 7.114866, 1.659092], [1.793761, 4.6669, 2.51954], [7.176376, 6.242503, 3.127763], [7.081229, 3.826961, 4.117377], [3.56842, 6.545224, 13.024237], [1.77905, 8.138816, 12.464022], [1.779655, 5.713399, 11.58788], [3.564131, 7.352579, 10.75206], [7.150249, 4.948445, 9.982746], [1.782702, 6.549002, 9.170259], [3.554012, 8.164293, 8.381385], [7.148489, 5.747095, 7.593029], [1.784775, 7.395514, 6.756309], [1.787097, 5.037556, 5.531529], [7.017102, 6.639244, 5.361605]]}}, {"cell": "Σ5(210) tilt boundary with one Cr", "site": "in place of one Cu, 0.0 Å from site 4, 12 neighbours at 2.50–2.66 Å and the next at 3.39, +3.3 µB", "energy_from_the_grain_eV": -0.042, "dft_version": "0.2.0", "k_mesh": [5, 4, 2], "energy_eV": -580292.0478698399, "stress_GPa": [[1.1219, -0.0001, -0.0532], [-0.0001, 1.6635, 0.0012], [-0.0532, 0.0012, -0.2741]], "total_site_moment_bohr_magnetons": 3.51, "start_made_by": "relaxation in the learned potential PET-OMat", "start_angstrom": {"symbols": ["Cu", "Cu", "Cu", "Cu", "Cu", "Cu", "Cu", "Cu", "Cu", "Cu", "Cu", "Cu", "Cu", "Cu", "Cu", "Cu", "Cu", "Cu", "Cu", "Cu", "Cu", "Cu", "Cu", "Cu", "Cu", "Cu", "Cu", "Cu", "Cu", "Cu", "Cu", "Cu", "Cu", "Cu", "Cu", "Cu", "Cu", "Cu", "Cu", "Cu", "Cu", "Cu", "Cu", "Cu", "Cu", "Cu", "Cu", "Cu", "Cu", "Cu", "Cu", "Cu", "Cu", "Cu", "Cu", "Cu", "Cu", "Cu", "Cu", "Cu", "Cu", "Cu", "Cu", "Cu", "Cu", "Cu", "Cu", "Cu", "Cu", "Cu", "Cu", "Cu", "Cu", "Cr", "Cu", "Cu", "Cu", "Cu", "Cu", "Cu", "Cu", "Cu", "Cu", "Cu", "Cu", "Cu", "Cu", "Cu"], "cell": [[7.1536, 0.0, 0.0], [0.0, 7.997968, 0.0], [1.758593, 0.866447, 18.300013]], "positions": [[3.563621, 0.945123, 14.136077], [5.336823, 2.514857, 15.267208], [3.558723, 4.103195, 15.822134], [3.557412, 1.655298, 16.697969], [5.343624, 3.310124, 17.540271], [7.15194, 0.024542, 0.000193], [1.796775, 1.614708, 0.77223], [3.578701, 3.235592, 1.631883], [3.609765, 0.800201, 2.534746], [1.795837, 2.347182, 3.061984], [1.790059, 7.94528, 4.208257], [5.356855, 2.484131, 13.001309], [3.566958, 4.070694, 12.472954], [3.567845, 1.63725, 11.576592], [5.357812, 3.276789, 10.732362], [1.781255, 0.859783, 9.985216], [3.569686, 2.462209, 9.168549], [5.359725, 4.063678, 8.34993], [1.783454, 1.647234, 7.601521], [3.573876, 3.287465, 6.759278], [3.570168, 0.852689, 5.871048], [1.785358, 2.443593, 5.330341], [5.347726, 4.944964, 14.137374], [7.134285, 6.509024, 15.264271], [5.348012, 8.096999, 15.79851], [5.347176, 5.660232, 16.691294], [7.133373, 7.303709, 17.532424], [1.797374, 4.03769, 0.018156], [3.597163, 5.589663, 0.783115], [5.372713, 7.241188, 1.620791], [5.371678, 4.774555, 2.486033], [3.626473, 6.364696, 3.083899], [3.582207, 3.954308, 4.197626], [7.143724, 6.484724, 12.999706], [5.355742, 8.072027, 12.469371], [5.357495, 5.634664, 11.576516], [7.145612, 7.276792, 10.732417], [3.569954, 4.856831, 9.989377], [5.358832, 6.459133, 9.171132], [7.147176, 8.063664, 8.353288], [3.571403, 5.642383, 7.610021], [5.361242, 7.284103, 6.767313], [5.362774, 4.851892, 5.857279], [3.569966, 6.44075, 5.348106], [7.13996, 0.949884, 14.135365], [1.779166, 2.514658, 15.267374], [7.135256, 4.096725, 15.800265], [7.134179, 1.666583, 16.680059], [1.769379, 3.310145, 17.540227], [3.596625, 0.024691, 0.000922], [5.373934, 1.604832, 0.783506], [7.166706, 3.235407, 1.632321], [7.133504, 0.800311, 2.536004], [5.371877, 2.402467, 3.068277], [5.366858, 7.972307, 4.217449], [1.778303, 2.483853, 13.00159], [7.144102, 4.072499, 12.476137], [7.145377, 1.637672, 11.574943], [1.780575, 3.277115, 10.732894], [5.358279, 0.860159, 9.986478], [7.14807, 2.462248, 9.167612], [1.783, 4.063616, 8.350725], [5.360114, 1.647147, 7.605715], [7.148676, 3.287629, 6.759084], [7.154884, 0.852957, 5.870992], [5.362085, 2.433891, 5.334804], [1.778676, 4.94583, 14.137811], [3.558164, 6.507385, 15.258364], [1.769036, 8.096562, 15.797285], [1.767437, 5.660071, 16.69079], [3.556403, 7.305442, 17.52991], [5.374418, 4.00605, -0.003102], [7.150103, 5.589228, 0.78293], [1.795722, 7.236409, 1.658093], [1.794815, 4.78433, 2.546254], [7.117931, 6.364167, 3.083786], [7.15199, 3.954303, 4.197598], [3.568017, 6.483216, 12.994155], [1.778359, 8.07148, 12.469923], [1.7789, 5.634167, 11.578379], [3.5697, 7.277742, 10.730899], [7.146194, 4.856495, 9.989893], [1.782051, 6.458787, 9.175569], [3.572461, 8.06375, 8.352905], [7.148724, 5.642566, 7.610627], [1.784315, 7.283287, 6.776199], [1.785545, 4.849036, 5.86236], [7.153965, 6.440976, 5.348284]]}, "relaxed_by_dft_angstrom": {"symbols": ["Cu", "Cu", "Cu", "Cu", "Cu", "Cu", "Cu", "Cu", "Cu", "Cu", "Cu", "Cu", "Cu", "Cu", "Cu", "Cu", "Cu", "Cu", "Cu", "Cu", "Cu", "Cu", "Cu", "Cu", "Cu", "Cu", "Cu", "Cu", "Cu", "Cu", "Cu", "Cu", "Cu", "Cu", "Cu", "Cu", "Cu", "Cu", "Cu", "Cu", "Cu", "Cu", "Cu", "Cu", "Cu", "Cu", "Cu", "Cu", "Cu", "Cu", "Cu", "Cu", "Cu", "Cu", "Cu", "Cu", "Cu", "Cu", "Cu", "Cu", "Cu", "Cu", "Cu", "Cu", "Cu", "Cu", "Cu", "Cu", "Cu", "Cu", "Cu", "Cu", "Cu", "Cr", "Cu", "Cu", "Cu", "Cu", "Cu", "Cu", "Cu", "Cu", "Cu", "Cu", "Cu", "Cu", "Cu", "Cu"], "cell": [[7.1536, 0.0, 0.0], [0.0, 7.997968, 0.0], [1.758593, 0.866447, 18.300013]], "positions": [[3.56345, 0.936615, 14.133777], [5.336356, 2.508119, 15.261908], [3.55877, 4.098816, 15.828121], [3.557454, 1.656143, 16.694054], [5.343312, 3.310929, 17.53491], [7.144196, 0.03036, -0.013168], [1.796909, 1.632171, 0.76263], [3.57516, 3.234321, 1.632328], [3.633591, 0.810921, 2.53665], [1.794968, 2.333091, 3.063288], [1.788989, 7.96194, 4.236471], [5.356601, 2.479811, 12.999807], [3.567624, 4.066665, 12.462322], [3.568263, 1.63519, 11.57728], [5.357964, 3.273818, 10.73018], [1.781015, 0.859286, 9.986855], [3.570206, 2.462825, 9.168938], [5.360017, 4.065763, 8.347035], [1.783563, 1.652991, 7.604061], [3.573008, 3.292742, 6.758638], [3.571726, 0.859675, 5.89132], [1.785646, 2.447863, 5.329221], [5.348157, 4.937015, 14.134454], [7.135151, 6.502688, 15.257213], [5.348565, 8.091618, 15.80661], [5.347064, 5.659651, 16.684454], [7.133849, 7.30238, 17.526143], [1.797324, 4.044942, 0.014941], [3.605979, 5.585451, 0.777403], [5.372909, 7.240632, 1.615604], [5.371697, 4.774295, 2.462762], [3.647507, 6.354781, 3.096624], [3.580627, 3.958714, 4.198907], [7.144699, 6.479368, 12.997438], [5.356218, 8.067332, 12.458189], [5.357378, 5.63135, 11.579178], [7.146052, 7.273312, 10.73175], [3.570225, 4.855549, 9.990958], [5.359319, 6.458536, 9.173782], [7.14721, 8.06494, 8.355062], [3.57193, 5.646192, 7.613694], [5.360746, 7.285984, 6.770557], [5.362315, 4.859149, 5.86509], [3.565788, 6.44834, 5.353022], [7.1402, 0.939639, 14.131507], [1.780308, 2.508192, 15.261713], [7.135482, 4.092626, 15.806565], [7.134291, 1.669663, 16.673987], [1.770063, 3.310819, 17.534823], [3.604453, 0.030097, -0.012342], [5.373524, 1.608876, 0.785475], [7.169647, 3.233666, 1.631888], [7.108888, 0.810722, 2.538183], [5.371517, 2.420959, 3.075839], [5.366181, 7.976193, 4.227515], [1.778828, 2.479455, 12.99996], [7.143835, 4.067265, 12.46351], [7.145421, 1.635538, 11.575935], [1.780848, 3.274138, 10.731703], [5.358573, 0.859126, 9.988871], [7.147875, 2.46288, 9.167876], [1.782928, 4.065093, 8.350251], [5.360139, 1.651285, 7.609266], [7.14937, 3.292468, 6.757622], [7.152605, 0.860345, 5.890841], [5.361496, 2.438317, 5.338637], [1.778314, 4.937256, 14.134082], [3.55822, 6.501451, 15.249972], [1.769123, 8.091558, 15.805155], [1.76815, 5.659228, 16.684384], [3.556469, 7.303053, 17.516653], [5.374215, 4.003092, -0.009992], [7.140873, 5.585301, 0.777648], [1.795505, 7.243634, 1.673617], [1.793867, 4.770016, 2.543646], [7.096353, 6.354672, 3.097078], [7.152046, 3.95884, 4.199016], [3.567911, 6.48026, 12.991953], [1.778741, 8.06722, 12.457909], [1.779573, 5.630842, 11.580075], [3.569641, 7.27422, 10.729853], [7.146208, 4.855384, 9.991609], [1.781958, 6.457763, 9.178157], [3.572503, 8.065133, 8.356072], [7.148749, 5.645724, 7.613906], [1.784656, 7.286416, 6.783692], [1.785434, 4.853937, 5.873092], [7.157725, 6.449047, 5.354065]]}}, {"cell": "clean Σ9(221) tilt boundary", "dft_version": "0.2.0", "k_mesh": [4, 4, 2], "energy_eV": -636592.3994712739, "stress_GPa": [[0.9708, -0.0, -0.0], [-0.0, -0.3315, -0.0619], [-0.0, -0.0619, -0.0917]], "total_site_moment_bohr_magnetons": 0.0, "start_made_by": "relaxation in the learned potential PET-OMat", "start_angstrom": {"symbols": ["Cu", "Cu", "Cu", "Cu", "Cu", "Cu", "Cu", "Cu", "Cu", "Cu", "Cu", "Cu", "Cu", "Cu", "Cu", "Cu", "Cu", "Cu", "Cu", "Cu", "Cu", "Cu", "Cu", "Cu", "Cu", "Cu", "Cu", "Cu", "Cu", "Cu", "Cu", "Cu", "Cu", "Cu", "Cu", "Cu", "Cu", "Cu", "Cu", "Cu", "Cu", "Cu", "Cu", "Cu", "Cu", "Cu", "Cu", "Cu", "Cu", "Cu", "Cu", "Cu", "Cu", "Cu", "Cu", "Cu", "Cu", "Cu", "Cu", "Cu", "Cu", "Cu", "Cu", "Cu", "Cu", "Cu", "Cu", "Cu", "Cu", "Cu", "Cu", "Cu", "Cu", "Cu", "Cu", "Cu", "Cu", "Cu", "Cu", "Cu", "Cu", "Cu", "Cu", "Cu", "Cu", "Cu", "Cu", "Cu", "Cu", "Cu", "Cu", "Cu", "Cu", "Cu", "Cu", "Cu"], "cell": [[7.587539, -0.0, -0.0], [-0.0, 7.587539, -0.0], [-0.0, 2.402721, 19.598203]], "positions": [[5.68812, 9.375625, 15.15162], [6.95271, 3.921961, 15.783178], [5.68812, 6.052104, 16.300645], [6.95271, 8.132839, 16.919518], [5.68812, 2.650113, 17.546011], [6.95271, 4.77967, 18.116128], [5.68812, 6.873918, 18.711357], [6.95271, 8.972831, 19.317715], [0.629761, 1.107482, 0.306869], [1.894351, 3.206395, 0.913228], [0.629761, 5.300643, 1.508456], [1.894351, 7.430201, 2.078573], [0.629761, 1.947474, 2.705067], [1.894351, 4.02821, 3.323939], [0.629761, 6.158352, 3.841406], [1.894351, 0.704688, 4.472964], [6.95271, 7.332763, 14.467547], [6.95271, 3.095107, 13.490438], [5.68812, 5.159107, 13.942937], [0.629761, 6.926762, 12.363475], [6.95271, 8.973816, 11.868933], [0.629761, 3.618457, 11.425226], [6.95271, 5.651525, 10.679329], [0.629761, 7.741264, 10.023437], [6.95271, 2.33905, 9.601147], [0.629761, 4.428788, 8.945255], [6.95271, 6.461857, 8.199358], [0.629761, 1.106497, 7.755652], [6.95271, 3.153552, 7.26111], [1.894351, 4.921206, 5.681647], [0.629761, 6.985206, 6.134146], [0.629761, 2.74755, 5.157038], [0.629761, 9.375625, 15.15162], [1.894351, 3.921961, 15.783178], [0.629761, 6.052104, 16.300645], [1.894351, 8.132839, 16.919518], [0.629761, 2.650113, 17.546011], [1.894351, 4.77967, 18.116128], [0.629761, 6.873918, 18.711357], [1.894351, 8.972831, 19.317715], [3.15894, 1.107482, 0.306869], [4.42353, 3.206395, 0.913228], [3.15894, 5.300643, 1.508456], [4.42353, 7.430201, 2.078573], [3.15894, 1.947474, 2.705067], [4.42353, 4.02821, 3.323939], [3.15894, 6.158352, 3.841406], [4.42353, 0.704688, 4.472964], [1.894351, 7.332763, 14.467547], [1.894351, 3.095107, 13.490438], [0.629761, 5.159107, 13.942937], [3.15894, 6.926762, 12.363475], [1.894351, 8.973816, 11.868933], [3.15894, 3.618457, 11.425226], [1.894351, 5.651525, 10.679329], [3.15894, 7.741264, 10.023437], [1.894351, 2.33905, 9.601147], [3.15894, 4.428788, 8.945255], [1.894351, 6.461857, 8.199358], [3.15894, 1.106497, 7.755652], [1.894351, 3.153552, 7.26111], [4.42353, 4.921206, 5.681647], [3.15894, 6.985206, 6.134146], [3.15894, 2.74755, 5.157038], [3.15894, 9.375625, 15.15162], [4.42353, 3.921961, 15.783178], [3.15894, 6.052104, 16.300645], [4.42353, 8.132839, 16.919518], [3.15894, 2.650113, 17.546011], [4.42353, 4.77967, 18.116128], [3.15894, 6.873918, 18.711357], [4.42353, 8.972831, 19.317715], [5.68812, 1.107482, 0.306869], [6.95271, 3.206395, 0.913228], [5.68812, 5.300643, 1.508456], [6.95271, 7.430201, 2.078573], [5.68812, 1.947474, 2.705067], [6.95271, 4.02821, 3.323939], [5.68812, 6.158352, 3.841406], [6.95271, 0.704688, 4.472964], [4.42353, 7.332763, 14.467547], [4.42353, 3.095107, 13.490438], [3.15894, 5.159107, 13.942937], [5.68812, 6.926762, 12.363475], [4.42353, 8.973816, 11.868933], [5.68812, 3.618457, 11.425226], [4.42353, 5.651525, 10.679329], [5.68812, 7.741264, 10.023437], [4.42353, 2.33905, 9.601147], [5.68812, 4.428788, 8.945255], [4.42353, 6.461857, 8.199358], [5.68812, 1.106497, 7.755652], [4.42353, 3.153552, 7.26111], [6.95271, 4.921206, 5.681647], [5.68812, 6.985206, 6.134146], [5.68812, 2.74755, 5.157038]]}, "relaxed_by_dft_angstrom": {"symbols": ["Cu", "Cu", "Cu", "Cu", "Cu", "Cu", "Cu", "Cu", "Cu", "Cu", "Cu", "Cu", "Cu", "Cu", "Cu", "Cu", "Cu", "Cu", "Cu", "Cu", "Cu", "Cu", "Cu", "Cu", "Cu", "Cu", "Cu", "Cu", "Cu", "Cu", "Cu", "Cu", "Cu", "Cu", "Cu", "Cu", "Cu", "Cu", "Cu", "Cu", "Cu", "Cu", "Cu", "Cu", "Cu", "Cu", "Cu", "Cu", "Cu", "Cu", "Cu", "Cu", "Cu", "Cu", "Cu", "Cu", "Cu", "Cu", "Cu", "Cu", "Cu", "Cu", "Cu", "Cu", "Cu", "Cu", "Cu", "Cu", "Cu", "Cu", "Cu", "Cu", "Cu", "Cu", "Cu", "Cu", "Cu", "Cu", "Cu", "Cu", "Cu", "Cu", "Cu", "Cu", "Cu", "Cu", "Cu", "Cu", "Cu", "Cu", "Cu", "Cu", "Cu", "Cu", "Cu", "Cu"], "cell": [[7.587539, 0.0, 0.0], [0.0, 7.587539, 0.0], [0.0, 2.402721, 19.598203]], "positions": [[5.68812, 9.375625, 15.15162], [6.95271, 3.921961, 15.783178], [5.68812, 6.052104, 16.300645], [6.95271, 8.132839, 16.919518], [5.68812, 2.650113, 17.546011], [6.95271, 4.77967, 18.116128], [5.68812, 6.873918, 18.711357], [6.95271, 8.972831, 19.317715], [0.629761, 1.107482, 0.306869], [1.894351, 3.206395, 0.913228], [0.629761, 5.300643, 1.508456], [1.894351, 7.430201, 2.078573], [0.629761, 1.947474, 2.705067], [1.894351, 4.02821, 3.323939], [0.629761, 6.158352, 3.841406], [1.894351, 0.704688, 4.472964], [6.95271, 7.332763, 14.467547], [6.95271, 3.095107, 13.490438], [5.68812, 5.159107, 13.942937], [0.629761, 6.926762, 12.363475], [6.95271, 8.973816, 11.868933], [0.629761, 3.618457, 11.425226], [6.95271, 5.651525, 10.679329], [0.629761, 7.741264, 10.023437], [6.95271, 2.33905, 9.601147], [0.629761, 4.428788, 8.945255], [6.95271, 6.461857, 8.199358], [0.629761, 1.106497, 7.755652], [6.95271, 3.153552, 7.26111], [1.894351, 4.921206, 5.681647], [0.629761, 6.985206, 6.134146], [0.629761, 2.74755, 5.157038], [0.629761, 9.375625, 15.15162], [1.894351, 3.921961, 15.783178], [0.629761, 6.052104, 16.300645], [1.894351, 8.132839, 16.919518], [0.629761, 2.650113, 17.546011], [1.894351, 4.77967, 18.116128], [0.629761, 6.873918, 18.711357], [1.894351, 8.972831, 19.317715], [3.15894, 1.107482, 0.306869], [4.42353, 3.206395, 0.913228], [3.15894, 5.300643, 1.508456], [4.42353, 7.430201, 2.078573], [3.15894, 1.947474, 2.705067], [4.42353, 4.02821, 3.323939], [3.15894, 6.158352, 3.841406], [4.42353, 0.704688, 4.472964], [1.894351, 7.332763, 14.467547], [1.894351, 3.095107, 13.490438], [0.629761, 5.159107, 13.942937], [3.15894, 6.926762, 12.363475], [1.894351, 8.973816, 11.868933], [3.15894, 3.618457, 11.425226], [1.894351, 5.651525, 10.679329], [3.15894, 7.741264, 10.023437], [1.894351, 2.33905, 9.601147], [3.15894, 4.428788, 8.945255], [1.894351, 6.461857, 8.199358], [3.15894, 1.106497, 7.755652], [1.894351, 3.153552, 7.26111], [4.42353, 4.921206, 5.681647], [3.15894, 6.985206, 6.134146], [3.15894, 2.74755, 5.157038], [3.15894, 9.375625, 15.15162], [4.42353, 3.921961, 15.783178], [3.15894, 6.052104, 16.300645], [4.42353, 8.132839, 16.919518], [3.15894, 2.650113, 17.546011], [4.42353, 4.77967, 18.116128], [3.15894, 6.873918, 18.711357], [4.42353, 8.972831, 19.317715], [5.68812, 1.107482, 0.306869], [6.95271, 3.206395, 0.913228], [5.68812, 5.300643, 1.508456], [6.95271, 7.430201, 2.078573], [5.68812, 1.947474, 2.705067], [6.95271, 4.02821, 3.323939], [5.68812, 6.158352, 3.841406], [6.95271, 0.704688, 4.472964], [4.42353, 7.332763, 14.467547], [4.42353, 3.095107, 13.490438], [3.15894, 5.159107, 13.942937], [5.68812, 6.926762, 12.363475], [4.42353, 8.973816, 11.868933], [5.68812, 3.618457, 11.425226], [4.42353, 5.651525, 10.679329], [5.68812, 7.741264, 10.023437], [4.42353, 2.33905, 9.601147], [5.68812, 4.428788, 8.945255], [4.42353, 6.461857, 8.199358], [5.68812, 1.106497, 7.755652], [4.42353, 3.153552, 7.26111], [6.95271, 4.921206, 5.681647], [5.68812, 6.985206, 6.134146], [5.68812, 2.74755, 5.157038]]}}, {"cell": "Σ9(221) tilt boundary with one Cr", "site": "in place of one Cu, 0.3 Å from site 4, with like sites only 2.53 Å apart, 11 neighbours at 2.42–2.76 Å and the next at 3.24, +3.4 µB", "energy_from_the_grain_eV": -0.166, "dft_version": "0.2.0", "k_mesh": [4, 4, 2], "energy_eV": -633343.3492037082, "stress_GPa": [[0.4956, -0.0, -0.0], [-0.0, -0.8477, 0.1018], [-0.0, 0.1018, -0.6282]], "total_site_moment_bohr_magnetons": 3.72, "start_made_by": "relaxation in the learned potential PET-OMat", "start_angstrom": {"symbols": ["Cu", "Cu", "Cu", "Cu", "Cu", "Cu", "Cu", "Cu", "Cu", "Cu", "Cu", "Cu", "Cu", "Cu", "Cu", "Cu", "Cu", "Cu", "Cu", "Cu", "Cu", "Cu", "Cu", "Cu", "Cu", "Cu", "Cu", "Cu", "Cu", "Cu", "Cu", "Cu", "Cu", "Cu", "Cu", "Cu", "Cu", "Cu", "Cu", "Cu", "Cu", "Cu", "Cu", "Cu", "Cu", "Cu", "Cu", "Cu", "Cu", "Cu", "Cu", "Cu", "Cu", "Cu", "Cu", "Cu", "Cu", "Cu", "Cu", "Cu", "Cu", "Cr", "Cu", "Cu", "Cu", "Cu", "Cu", "Cu", "Cu", "Cu", "Cu", "Cu", "Cu", "Cu", "Cu", "Cu", "Cu", "Cu", "Cu", "Cu", "Cu", "Cu", "Cu", "Cu", "Cu", "Cu", "Cu", "Cu", "Cu", "Cu", "Cu", "Cu", "Cu", "Cu", "Cu", "Cu"], "cell": [[7.587539, 0.0, 0.0], [0.0, 7.587539, 0.0], [0.0, 2.402721, 19.598203]], "positions": [[5.688568, 9.38066, 15.155201], [6.954966, 3.925455, 15.793696], [5.688875, 6.067538, 16.304053], [6.953402, 8.143169, 16.917878], [5.689296, 2.65995, 17.552718], [6.953485, 4.795959, 18.115394], [5.688462, 6.892249, 18.713046], [6.95315, 8.985191, 19.319588], [0.630705, 1.126501, 0.300396], [1.896402, 3.231146, 0.906471], [0.630705, 5.317347, 1.510106], [1.89635, 7.448162, 2.070559], [0.630705, 1.981623, 2.682332], [1.898164, 4.055557, 3.331547], [0.630705, 6.179822, 3.83635], [1.887506, 0.733673, 4.430965], [6.955171, 7.342549, 14.450247], [6.953163, 3.096987, 13.497612], [5.69035, 5.155644, 13.975335], [0.630705, 6.879124, 12.341372], [6.956443, 8.947554, 11.902304], [0.630705, 3.609128, 11.436752], [6.951023, 5.614921, 10.638967], [0.630705, 7.721658, 10.028376], [6.954881, 2.341043, 9.62923], [0.630705, 4.394079, 8.913397], [6.957976, 6.433377, 8.178557], [0.630705, 1.106115, 7.791321], [6.940546, 3.122694, 7.235336], [1.874941, 4.959005, 5.706142], [0.630705, 7.048688, 6.116732], [0.630705, 2.770384, 5.138576], [0.630705, 9.37968, 15.154607], [1.893982, 3.925455, 15.793696], [0.630705, 6.065314, 16.295835], [1.895546, 8.143169, 16.917878], [0.630705, 2.658316, 17.550313], [1.895464, 4.795959, 18.115394], [0.630705, 6.890586, 18.707161], [1.895799, 8.985191, 19.319588], [3.160773, 1.12627, 0.306477], [4.424474, 3.231943, 0.909839], [3.160938, 5.3189, 1.518594], [4.424474, 7.44494, 2.080157], [3.162365, 1.978431, 2.689254], [4.424474, 4.060877, 3.353559], [3.162473, 6.173313, 3.86662], [4.424474, 0.728329, 4.445162], [1.893778, 7.342549, 14.450247], [1.895785, 3.096987, 13.497612], [0.630705, 5.15645, 13.956811], [3.156729, 6.869072, 12.358595], [1.892505, 8.947554, 11.902304], [3.159404, 3.607718, 11.435672], [1.897926, 5.614921, 10.638967], [3.156646, 7.717922, 10.073237], [1.894068, 2.341043, 9.62923], [3.179164, 4.406093, 8.884046], [1.890973, 6.433377, 8.178557], [3.129809, 1.066237, 7.858288], [1.908403, 3.122694, 7.235336], [4.424474, 4.950145, 5.892178], [3.13676, 7.082355, 6.128594], [3.158241, 2.765265, 5.140685], [3.160381, 9.38066, 15.155201], [4.424474, 3.925659, 15.797956], [3.160074, 6.067538, 16.304053], [4.424474, 8.145084, 16.920962], [3.159653, 2.65995, 17.552718], [4.424474, 4.795964, 18.118028], [3.160486, 6.892249, 18.713046], [4.424474, 8.987008, 19.323881], [5.688176, 1.12627, 0.306477], [6.952546, 3.231146, 0.906471], [5.68801, 5.3189, 1.518594], [6.952599, 7.448162, 2.070559], [5.686583, 1.978431, 2.689254], [6.950785, 4.055557, 3.331547], [5.686476, 6.173313, 3.86662], [6.961443, 0.733673, 4.430965], [4.424474, 7.341764, 14.454119], [4.424474, 3.106619, 13.500799], [3.158598, 5.155644, 13.975335], [5.692219, 6.869072, 12.358595], [4.424474, 8.9392, 11.934781], [5.689545, 3.607718, 11.435672], [4.424474, 5.615859, 10.649905], [5.692303, 7.717922, 10.073237], [4.424474, 2.31831, 9.662185], [5.669784, 4.406093, 8.884046], [4.424474, 6.480552, 8.197776], [5.71914, 1.066237, 7.858288], [4.424474, 2.983913, 7.277285], [6.974007, 4.959005, 5.706142], [5.712189, 7.082355, 6.128594], [5.690708, 2.765265, 5.140685]]}, "relaxed_by_dft_angstrom": {"symbols": ["Cu", "Cu", "Cu", "Cu", "Cu", "Cu", "Cu", "Cu", "Cu", "Cu", "Cu", "Cu", "Cu", "Cu", "Cu", "Cu", "Cu", "Cu", "Cu", "Cu", "Cu", "Cu", "Cu", "Cu", "Cu", "Cu", "Cu", "Cu", "Cu", "Cu", "Cu", "Cu", "Cu", "Cu", "Cu", "Cu", "Cu", "Cu", "Cu", "Cu", "Cu", "Cu", "Cu", "Cu", "Cu", "Cu", "Cu", "Cu", "Cu", "Cu", "Cu", "Cu", "Cu", "Cu", "Cu", "Cu", "Cu", "Cu", "Cu", "Cu", "Cu", "Cr", "Cu", "Cu", "Cu", "Cu", "Cu", "Cu", "Cu", "Cu", "Cu", "Cu", "Cu", "Cu", "Cu", "Cu", "Cu", "Cu", "Cu", "Cu", "Cu", "Cu", "Cu", "Cu", "Cu", "Cu", "Cu", "Cu", "Cu", "Cu", "Cu", "Cu", "Cu", "Cu", "Cu", "Cu"], "cell": [[7.587539, 0.0, 0.0], [0.0, 7.587539, 0.0], [0.0, 2.402721, 19.598203]], "positions": [[5.688481, 9.386173, 15.151643], [6.955172, 3.926042, 15.792396], [5.688981, 6.067585, 16.30852], [6.953398, 8.147545, 16.915912], [5.689802, 2.660221, 17.54906], [6.953147, 4.796274, 18.117706], [5.688186, 6.893132, 18.709446], [6.952876, 8.985412, 19.317812], [0.630705, 1.122406, 0.295871], [1.8966, 3.228467, 0.906372], [0.630705, 5.314322, 1.503289], [1.896883, 7.446137, 2.067369], [0.630705, 1.977677, 2.67636], [1.898462, 4.05403, 3.325701], [0.630705, 6.180731, 3.829101], [1.885977, 0.728464, 4.421773], [6.955873, 7.3411, 14.460352], [6.95363, 3.106902, 13.492705], [5.690335, 5.161012, 13.987079], [0.630705, 6.884258, 12.343389], [6.957511, 8.95341, 11.897679], [0.630705, 3.60758, 11.426019], [6.951307, 5.616061, 10.638064], [0.630705, 7.723778, 10.027515], [6.956461, 2.34105, 9.626303], [0.630705, 4.391034, 8.91393], [6.957151, 6.429611, 8.184597], [0.630705, 1.10694, 7.791084], [6.937011, 3.126067, 7.230336], [1.858588, 4.956819, 5.684151], [0.630705, 7.046833, 6.117865], [0.630705, 2.768774, 5.130251], [0.630705, 9.38581, 15.152171], [1.893776, 3.926042, 15.792396], [0.630705, 6.065177, 16.299892], [1.895551, 8.147545, 16.915912], [0.630705, 2.658687, 17.545977], [1.895801, 4.796274, 18.117706], [0.630705, 6.890684, 18.703663], [1.896073, 8.985412, 19.317812], [3.161525, 1.123642, 0.302964], [4.424474, 3.230847, 0.909996], [3.160526, 5.316349, 1.515032], [4.424474, 7.441662, 2.080283], [3.16306, 1.974524, 2.685105], [4.424474, 4.059172, 3.345957], [3.160874, 6.175477, 3.865396], [4.424474, 0.722852, 4.440438], [1.893075, 7.3411, 14.460352], [1.895319, 3.106902, 13.492705], [0.630705, 5.163806, 13.966579], [3.155029, 6.871681, 12.365903], [1.891437, 8.95341, 11.897679], [3.15859, 3.604637, 11.424804], [1.897642, 5.616061, 10.638064], [3.155323, 7.718687, 10.086719], [1.892487, 2.34105, 9.626303], [3.18184, 4.403109, 8.886558], [1.891797, 6.429611, 8.184597], [3.120181, 1.058208, 7.876581], [1.911937, 3.126067, 7.230336], [4.424474, 4.950075, 5.9409], [3.126679, 7.099208, 6.132491], [3.155011, 2.756243, 5.130188], [3.160468, 9.386173, 15.151643], [4.424474, 3.925438, 15.79775], [3.159968, 6.067585, 16.30852], [4.424474, 8.150522, 16.919101], [3.159146, 2.660221, 17.54906], [4.424474, 4.796373, 18.119665], [3.160763, 6.893132, 18.709446], [4.424474, 8.987411, 19.323101], [5.687423, 1.123642, 0.302964], [6.952349, 3.228467, 0.906372], [5.688422, 5.316349, 1.515032], [6.952065, 7.446137, 2.067369], [5.685889, 1.974524, 2.685105], [6.950487, 4.05403, 3.325701], [5.688074, 6.175477, 3.865396], [6.962971, 0.728464, 4.421773], [4.424474, 7.339537, 14.465271], [4.424474, 3.118393, 13.496622], [3.158614, 5.161012, 13.987079], [5.69392, 6.871681, 12.365903], [4.424474, 8.942455, 11.939258], [5.690359, 3.604637, 11.424804], [4.424474, 5.616051, 10.654371], [5.693625, 7.718687, 10.086719], [4.424474, 2.311638, 9.667374], [5.667109, 4.403109, 8.886558], [4.424474, 6.496958, 8.223829], [5.728768, 1.058208, 7.876581], [4.424474, 2.94466, 7.288516], [6.990361, 4.956819, 5.684151], [5.72227, 7.099208, 6.132491], [5.693938, 2.756243, 5.130188]]}}, {"cell": "Σ9(221) tilt boundary with one Cr", "site": "in place of one Cu, 0.1 Å from site 6, with like sites only 2.53 Å apart, 12 neighbours at 2.53–2.87 Å and the next at 3.25, +3.4 µB", "energy_from_the_grain_eV": -0.1, "dft_version": "0.2.0", "k_mesh": [4, 4, 2], "energy_eV": -633343.2776561216, "stress_GPa": [[0.3848, -0.0, -0.0], [-0.0, -0.6913, 0.1622], [-0.0, 0.1622, -0.8728]], "total_site_moment_bohr_magnetons": 3.81, "start_made_by": "relaxation in the learned potential PET-OMat", "start_angstrom": {"symbols": ["Cu", "Cu", "Cu", "Cu", "Cu", "Cu", "Cu", "Cu", "Cu", "Cu", "Cu", "Cu", "Cu", "Cu", "Cu", "Cu", "Cu", "Cu", "Cu", "Cu", "Cu", "Cu", "Cu", "Cu", "Cu", "Cu", "Cu", "Cu", "Cu", "Cu", "Cu", "Cu", "Cu", "Cu", "Cu", "Cu", "Cu", "Cu", "Cu", "Cu", "Cu", "Cu", "Cu", "Cu", "Cu", "Cu", "Cu", "Cu", "Cu", "Cu", "Cu", "Cu", "Cu", "Cu", "Cu", "Cu", "Cu", "Cu", "Cu", "Cu", "Cu", "Cu", "Cu", "Cu", "Cu", "Cu", "Cu", "Cu", "Cu", "Cu", "Cu", "Cu", "Cu", "Cu", "Cu", "Cu", "Cu", "Cu", "Cu", "Cu", "Cu", "Cu", "Cu", "Cu", "Cu", "Cr", "Cu", "Cu", "Cu", "Cu", "Cu", "Cu", "Cu", "Cu", "Cu", "Cu"], "cell": [[7.587539, 0.0, 0.0], [0.0, 7.587539, 0.0], [0.0, 2.402721, 19.598203]], "positions": [[5.689064, 9.351198, 15.184843], [6.956036, 3.909801, 15.804836], [5.689064, 6.043691, 16.308495], [6.954307, 8.114914, 16.938212], [5.689064, 2.638814, 17.562058], [6.953481, 4.774078, 18.125547], [5.689064, 6.865623, 18.724936], [6.954147, 8.964784, 19.329552], [0.630622, 1.104298, 0.314062], [1.895295, 3.202377, 0.92145], [0.630948, 5.296322, 1.516852], [1.895295, 7.42998, 2.083879], [0.630547, 1.949323, 2.709212], [1.895295, 4.028515, 3.332142], [0.630516, 6.161395, 3.842842], [1.895295, 0.711925, 4.471988], [6.951992, 7.31877, 14.466327], [6.96831, 3.049771, 13.533936], [5.689064, 5.127045, 13.959704], [0.635785, 6.924462, 12.362128], [6.95088, 8.973388, 11.869579], [0.641287, 3.652925, 11.453007], [6.974892, 5.720205, 10.62632], [0.641436, 7.786724, 10.012797], [6.953936, 2.369124, 9.604387], [0.628276, 4.448459, 8.94221], [6.955799, 6.499763, 8.188077], [0.63422, 1.130302, 7.740942], [6.955441, 3.172767, 7.259497], [1.895295, 4.93218, 5.680598], [0.63298, 6.997314, 6.129676], [0.630613, 2.751283, 5.16367], [0.63825, 9.347507, 15.189315], [1.895295, 3.912408, 15.792834], [0.629902, 6.040154, 16.300747], [1.895295, 8.109598, 16.945579], [0.631626, 2.639788, 17.56139], [1.895295, 4.773493, 18.123086], [0.629804, 6.862729, 18.724514], [1.895295, 8.965556, 19.329969], [3.159968, 1.104298, 0.314062], [4.42483, 3.20207, 0.921616], [3.159641, 5.296322, 1.516852], [4.424425, 7.429614, 2.082915], [3.160042, 1.949323, 2.709212], [4.424483, 4.028448, 3.331656], [3.160073, 6.161395, 3.842842], [4.424057, 0.710485, 4.47044], [1.895295, 7.312459, 14.472265], [1.895295, 3.065072, 13.518267], [0.626232, 5.140928, 13.932632], [3.154804, 6.924462, 12.362128], [1.895295, 8.98133, 11.866806], [3.149302, 3.652925, 11.453007], [1.895295, 5.682146, 10.661436], [3.149154, 7.786724, 10.012797], [1.895295, 2.373035, 9.603334], [3.162313, 4.448459, 8.94221], [1.895295, 6.482017, 8.19481], [3.156369, 1.130302, 7.740942], [1.895295, 3.176542, 7.263054], [4.425099, 4.934445, 5.682292], [3.157609, 6.997314, 6.129676], [3.159976, 2.751283, 5.16367], [3.15234, 9.347507, 15.189315], [4.422092, 3.909801, 15.804836], [3.160687, 6.040154, 16.300747], [4.423821, 8.114914, 16.938212], [3.158963, 2.639788, 17.56139], [4.424647, 4.774078, 18.125547], [3.160785, 6.862729, 18.724514], [4.423982, 8.964784, 19.329552], [5.689064, 1.103785, 0.314093], [6.953298, 3.20207, 0.921616], [5.689064, 5.296665, 1.517645], [6.953703, 7.429614, 2.082915], [5.689064, 1.949184, 2.709523], [6.953646, 4.028448, 3.331656], [5.689064, 6.161455, 3.843037], [6.954071, 0.710485, 4.47044], [4.426136, 7.31877, 14.466327], [4.409818, 3.049771, 13.533936], [3.164357, 5.140928, 13.932632], [5.689064, 6.886283, 12.356656], [4.427249, 8.973388, 11.869579], [5.689064, 3.720604, 11.472144], [4.403236, 5.720205, 10.62632], [5.689064, 7.787102, 10.017134], [4.424192, 2.369124, 9.604387], [5.689064, 4.463532, 8.922381], [4.422329, 6.499763, 8.188077], [5.689064, 1.132576, 7.740461], [4.422687, 3.172767, 7.259497], [6.95303, 4.934445, 5.682292], [5.689064, 6.999157, 6.1287], [5.689064, 2.751061, 5.163136]]}, "relaxed_by_dft_angstrom": {"symbols": ["Cu", "Cu", "Cu", "Cu", "Cu", "Cu", "Cu", "Cu", "Cu", "Cu", "Cu", "Cu", "Cu", "Cu", "Cu", "Cu", "Cu", "Cu", "Cu", "Cu", "Cu", "Cu", "Cu", "Cu", "Cu", "Cu", "Cu", "Cu", "Cu", "Cu", "Cu", "Cu", "Cu", "Cu", "Cu", "Cu", "Cu", "Cu", "Cu", "Cu", "Cu", "Cu", "Cu", "Cu", "Cu", "Cu", "Cu", "Cu", "Cu", "Cu", "Cu", "Cu", "Cu", "Cu", "Cu", "Cu", "Cu", "Cu", "Cu", "Cu", "Cu", "Cu", "Cu", "Cu", "Cu", "Cu", "Cu", "Cu", "Cu", "Cu", "Cu", "Cu", "Cu", "Cu", "Cu", "Cu", "Cu", "Cu", "Cu", "Cu", "Cu", "Cu", "Cu", "Cu", "Cu", "Cr", "Cu", "Cu", "Cu", "Cu", "Cu", "Cu", "Cu", "Cu", "Cu", "Cu"], "cell": [[7.587539, 0.0, 0.0], [0.0, 7.587539, 0.0], [0.0, 2.402721, 19.598203]], "positions": [[5.689064, 9.353041, 15.190608], [6.95716, 3.907247, 15.810777], [5.689064, 6.044306, 16.32017], [6.954443, 8.117557, 16.941856], [5.689064, 2.639059, 17.564368], [6.953468, 4.774462, 18.132414], [5.689064, 6.867222, 18.72711], [6.954357, 8.96626, 19.332682], [0.630892, 1.10188, 0.314555], [1.895295, 3.200104, 0.922534], [0.630886, 5.294531, 1.513561], [1.895295, 7.428421, 2.086537], [0.630739, 1.945127, 2.708942], [1.895295, 4.028638, 3.325357], [0.630436, 6.160601, 3.842727], [1.895295, 0.707137, 4.472558], [6.952167, 7.315735, 14.475452], [6.976777, 3.046733, 13.545222], [5.689064, 5.13295, 13.992908], [0.635189, 6.920269, 12.362716], [6.955542, 8.970866, 11.868862], [0.655294, 3.650975, 11.442242], [6.981697, 5.742532, 10.602762], [0.644298, 7.797503, 10.014931], [6.957064, 2.367984, 9.591905], [0.62667, 4.447453, 8.93779], [6.955813, 6.510898, 8.192108], [0.635556, 1.126029, 7.741911], [6.956317, 3.166116, 7.251559], [1.895295, 4.925252, 5.666806], [0.634027, 6.98809, 6.131034], [0.631117, 2.754316, 5.151049], [0.6404, 9.346467, 15.195623], [1.895295, 3.910554, 15.792789], [0.629061, 6.038415, 16.304458], [1.895295, 8.108922, 16.948953], [0.632845, 2.639011, 17.562304], [1.895295, 4.774273, 18.125097], [0.629196, 6.862177, 18.7238], [1.895295, 8.965108, 19.332859], [3.159698, 1.10188, 0.314555], [4.425421, 3.200072, 0.924974], [3.159703, 5.294531, 1.513561], [4.424458, 7.428414, 2.086521], [3.15985, 1.945127, 2.708942], [4.42433, 4.029335, 3.326855], [3.160154, 6.160601, 3.842727], [4.423641, 0.706303, 4.471827], [1.895295, 7.307197, 14.477687], [1.895295, 3.068495, 13.516887], [0.624747, 5.141596, 13.94416], [3.155401, 6.920269, 12.362716], [1.895295, 8.983031, 11.862674], [3.135295, 3.650975, 11.442242], [1.895295, 5.684517, 10.653453], [3.146292, 7.797503, 10.014931], [1.895295, 2.376821, 9.596397], [3.163919, 4.447453, 8.93779], [1.895295, 6.486004, 8.204143], [3.155034, 1.126029, 7.741911], [1.895295, 3.173171, 7.257394], [4.425291, 4.92894, 5.672511], [3.156563, 6.98809, 6.131034], [3.159473, 2.754316, 5.151049], [3.150189, 9.346467, 15.195623], [4.420969, 3.907247, 15.810777], [3.161529, 6.038415, 16.304458], [4.423686, 8.117557, 16.941856], [3.157744, 2.639011, 17.562304], [4.42466, 4.774462, 18.132414], [3.161393, 6.862177, 18.7238], [4.423771, 8.96626, 19.332682], [5.689064, 1.100858, 0.316087], [6.952707, 3.200072, 0.924974], [5.689064, 5.295571, 1.516279], [6.95367, 7.428414, 2.086521], [5.689064, 1.944648, 2.710945], [6.953799, 4.029335, 3.326855], [5.689064, 6.16156, 3.843896], [6.954488, 0.706303, 4.471827], [4.425962, 7.315735, 14.475452], [4.401352, 3.046733, 13.545222], [3.165842, 5.141596, 13.94416], [5.689064, 6.880072, 12.358099], [4.422586, 8.970866, 11.868862], [5.689064, 3.746283, 11.47979], [4.396431, 5.742532, 10.602762], [5.689064, 7.800049, 10.022687], [4.421065, 2.367984, 9.591905], [5.689064, 4.471225, 8.89945], [4.422315, 6.510898, 8.192108], [5.689064, 1.129478, 7.743545], [4.421811, 3.166116, 7.251559], [6.952837, 4.92894, 5.672511], [5.689064, 6.991859, 6.130172], [5.689064, 2.755473, 5.150399]]}}, {"cell": "Σ9(221) tilt boundary with one Cr", "site": "in place of one Cu, 0.0 Å from site 11, with like sites only 2.51 Å apart, 12 neighbours at 2.55–2.61 Å and the next at 3.48, +3.3 µB", "energy_from_the_grain_eV": -0.057, "dft_version": "0.2.0", "k_mesh": [4, 4, 2], "energy_eV": -633343.2400066406, "stress_GPa": [[0.4038, -0.0, -0.0], [-0.0, -0.8632, -0.1855], [-0.0, -0.1855, -0.651]], "total_site_moment_bohr_magnetons": 3.74, "start_made_by": "relaxation in the learned potential PET-OMat", "start_angstrom": {"symbols": ["Cu", "Cu", "Cu", "Cu", "Cu", "Cu", "Cu", "Cu", "Cu", "Cu", "Cu", "Cu", "Cu", "Cu", "Cu", "Cu", "Cu", "Cu", "Cu", "Cu", "Cu", "Cu", "Cu", "Cu", "Cu", "Cu", "Cu", "Cu", "Cu", "Cu", "Cu", "Cu", "Cu", "Cu", "Cr", "Cu", "Cu", "Cu", "Cu", "Cu", "Cu", "Cu", "Cu", "Cu", "Cu", "Cu", "Cu", "Cu", "Cu", "Cu", "Cu", "Cu", "Cu", "Cu", "Cu", "Cu", "Cu", "Cu", "Cu", "Cu", "Cu", "Cu", "Cu", "Cu", "Cu", "Cu", "Cu", "Cu", "Cu", "Cu", "Cu", "Cu", "Cu", "Cu", "Cu", "Cu", "Cu", "Cu", "Cu", "Cu", "Cu", "Cu", "Cu", "Cu", "Cu", "Cu", "Cu", "Cu", "Cu", "Cu", "Cu", "Cu", "Cu", "Cu", "Cu", "Cu"], "cell": [[7.587539, 0.0, 0.0], [0.0, 7.587539, 0.0], [0.0, 2.402721, 19.598203]], "positions": [[5.679517, 9.3789, 15.160761], [6.946039, 3.910964, 15.783566], [5.678953, 6.066552, 16.303745], [6.943097, 8.161613, 16.934137], [5.682616, 2.667733, 17.56339], [6.947602, 4.78559, 18.12978], [5.693221, 6.884761, 18.717555], [6.954432, 8.987829, 19.331749], [0.630705, 1.119811, 0.322879], [1.89556, 3.216487, 0.925528], [0.630705, 5.311441, 1.525139], [1.89547, 7.438076, 2.091038], [0.630705, 1.95598, 2.715876], [1.895363, 4.036555, 3.333335], [0.630705, 6.165602, 3.853671], [1.895396, 0.711305, 4.481649], [6.94512, 7.361976, 14.437215], [6.951531, 3.076567, 13.49281], [5.696835, 5.16177, 13.957422], [0.630705, 6.927727, 12.349016], [6.94897, 8.966884, 11.864091], [0.630705, 3.611888, 11.427638], [6.955303, 5.644055, 10.674224], [0.630705, 7.73888, 10.018851], [6.953445, 2.337711, 9.601915], [0.630705, 4.424335, 8.941496], [6.953147, 6.457445, 8.199481], [0.630705, 1.106501, 7.758368], [6.953425, 3.149262, 7.261054], [1.895392, 4.92637, 5.692524], [0.630705, 6.989533, 6.140087], [0.630705, 2.753798, 5.160496], [0.630705, 9.371449, 15.165916], [1.90291, 3.910964, 15.783566], [0.630705, 6.068285, 16.271876], [1.905851, 8.161613, 16.934137], [0.630705, 2.670857, 17.559311], [1.901347, 4.78559, 18.12978], [0.630705, 6.889386, 18.728741], [1.894517, 8.987829, 19.331749], [3.163119, 1.114805, 0.325415], [4.424474, 3.216743, 0.921514], [3.159397, 5.308668, 1.516915], [4.424474, 7.434346, 2.094614], [3.159911, 1.956255, 2.714844], [4.424474, 4.036768, 3.333179], [3.159576, 6.162614, 3.851688], [4.424474, 0.711883, 4.480578], [1.903829, 7.361976, 14.437215], [1.897418, 3.076567, 13.49281], [0.630705, 5.145299, 13.898765], [3.165899, 6.908599, 12.351576], [1.899979, 8.966884, 11.864091], [3.159336, 3.617505, 11.431244], [1.893645, 5.644055, 10.674224], [3.160702, 7.737358, 10.024322], [1.895504, 2.337711, 9.601915], [3.158947, 4.422691, 8.941852], [1.895802, 6.457445, 8.199481], [3.160155, 1.105076, 7.763022], [1.895524, 3.149262, 7.261054], [4.424474, 4.925432, 5.69605], [3.160468, 6.990921, 6.138563], [3.160174, 2.754074, 5.161106], [3.169432, 9.3789, 15.160761], [4.424474, 3.927134, 15.794293], [3.169995, 6.066552, 16.303745], [4.424474, 8.147997, 16.930908], [3.166333, 2.667733, 17.56339], [4.424474, 4.794177, 18.130908], [3.155728, 6.884761, 18.717555], [4.424474, 8.979889, 19.329329], [5.68583, 1.114805, 0.325415], [6.953388, 3.216487, 0.925528], [5.689552, 5.308668, 1.516915], [6.953479, 7.438076, 2.091038], [5.689038, 1.956255, 2.714844], [6.953585, 4.036555, 3.333335], [5.689372, 6.162614, 3.851688], [6.953552, 0.711305, 4.481649], [4.424474, 7.337176, 14.457038], [4.424474, 3.103188, 13.497315], [3.152114, 5.16177, 13.957422], [5.68305, 6.908599, 12.351576], [4.424474, 8.967462, 11.885174], [5.689613, 3.617505, 11.431244], [4.424474, 5.641842, 10.66706], [5.688247, 7.737358, 10.024322], [4.424474, 2.33627, 9.613267], [5.690002, 4.422691, 8.941852], [4.424474, 6.457541, 8.199708], [5.688794, 1.105076, 7.763022], [4.424474, 3.146538, 7.264716], [6.953556, 4.92637, 5.692524], [5.68848, 6.990921, 6.138563], [5.688775, 2.754074, 5.161106]]}, "relaxed_by_dft_angstrom": {"symbols": ["Cu", "Cu", "Cu", "Cu", "Cu", "Cu", "Cu", "Cu", "Cu", "Cu", "Cu", "Cu", "Cu", "Cu", "Cu", "Cu", "Cu", "Cu", "Cu", "Cu", "Cu", "Cu", "Cu", "Cu", "Cu", "Cu", "Cu", "Cu", "Cu", "Cu", "Cu", "Cu", "Cu", "Cu", "Cr", "Cu", "Cu", "Cu", "Cu", "Cu", "Cu", "Cu", "Cu", "Cu", "Cu", "Cu", "Cu", "Cu", "Cu", "Cu", "Cu", "Cu", "Cu", "Cu", "Cu", "Cu", "Cu", "Cu", "Cu", "Cu", "Cu", "Cu", "Cu", "Cu", "Cu", "Cu", "Cu", "Cu", "Cu", "Cu", "Cu", "Cu", "Cu", "Cu", "Cu", "Cu", "Cu", "Cu", "Cu", "Cu", "Cu", "Cu", "Cu", "Cu", "Cu", "Cu", "Cu", "Cu", "Cu", "Cu", "Cu", "Cu", "Cu", "Cu", "Cu", "Cu"], "cell": [[7.587539, 0.0, 0.0], [0.0, 7.587539, 0.0], [0.0, 2.402721, 19.598203]], "positions": [[5.676404, 9.381685, 15.160209], [6.939313, 3.897026, 15.780952], [5.664898, 6.069908, 16.31021], [6.935414, 8.180967, 16.940691], [5.680145, 2.672889, 17.566592], [6.942428, 4.782463, 18.143373], [5.694951, 6.888229, 18.716981], [6.954806, 8.993324, 19.336919], [0.630705, 1.119658, 0.327424], [1.896452, 3.216297, 0.929549], [0.630705, 5.311505, 1.526508], [1.895205, 7.43713, 2.097548], [0.630705, 1.951825, 2.718344], [1.894953, 4.037716, 3.329673], [0.630705, 6.165912, 3.857981], [1.896159, 0.706694, 4.485472], [6.938725, 7.37699, 14.420845], [6.948604, 3.07849, 13.488536], [5.700284, 5.168935, 13.974879], [0.630705, 6.927413, 12.342358], [6.94905, 8.967231, 11.859416], [0.630705, 3.609321, 11.418832], [6.955158, 5.641942, 10.665242], [0.630705, 7.741104, 10.021321], [6.953929, 2.336698, 9.597717], [0.630705, 4.420646, 8.93533], [6.952735, 6.46064, 8.210378], [0.630705, 1.100054, 7.764669], [6.953593, 3.140307, 7.255439], [1.895108, 4.919754, 5.684275], [0.630705, 6.980982, 6.145809], [0.630705, 2.757341, 5.149439], [0.630705, 9.374406, 15.16995], [1.909635, 3.897026, 15.780952], [0.630705, 6.072738, 16.262004], [1.913535, 8.180967, 16.940691], [0.630705, 2.677339, 17.559384], [1.906521, 4.782463, 18.143373], [0.630705, 6.896887, 18.739587], [1.894143, 8.993324, 19.336919], [3.164428, 1.112428, 0.330346], [4.424474, 3.216887, 0.92451], [3.15928, 5.309298, 1.514523], [4.424474, 7.433052, 2.100604], [3.159988, 1.952393, 2.716541], [4.424474, 4.038569, 3.327391], [3.159186, 6.161677, 3.854108], [4.424474, 0.70742, 4.484316], [1.910223, 7.37699, 14.420845], [1.900344, 3.07849, 13.488536], [0.630705, 5.137978, 13.875248], [3.168833, 6.902272, 12.347615], [1.899899, 8.967231, 11.859416], [3.159651, 3.614112, 11.418861], [1.893791, 5.641942, 10.665242], [3.161357, 7.740125, 10.029628], [1.89502, 2.336698, 9.597717], [3.15912, 4.418228, 8.935974], [1.896214, 6.46064, 8.210378], [3.160476, 1.098901, 7.769677], [1.895356, 3.140307, 7.255439], [4.424474, 4.919143, 5.686795], [3.160753, 6.981329, 6.144193], [3.16031, 2.75905, 5.148769], [3.172544, 9.381685, 15.160209], [4.424474, 3.927949, 15.796095], [3.184051, 6.069908, 16.31021], [4.424474, 8.155045, 16.934207], [3.168803, 2.672889, 17.566592], [4.424474, 4.799038, 18.138776], [3.153997, 6.888229, 18.716981], [4.424474, 8.981423, 19.333305], [5.684521, 1.112428, 0.330346], [6.952497, 3.216297, 0.929549], [5.689668, 5.309298, 1.514523], [6.953743, 7.43713, 2.097548], [5.68896, 1.952393, 2.716541], [6.953996, 4.037716, 3.329673], [5.689763, 6.161677, 3.854108], [6.95279, 0.706694, 4.485472], [4.424474, 7.335158, 14.461578], [4.424474, 3.116709, 13.493993], [3.148665, 5.168935, 13.974879], [5.680116, 6.902272, 12.347615], [4.424474, 8.971187, 11.885515], [5.689298, 3.614112, 11.418861], [4.424474, 5.639615, 10.657292], [5.687592, 7.740125, 10.029628], [4.424474, 2.333916, 9.609672], [5.689828, 4.418228, 8.935974], [4.424474, 6.460721, 8.2118], [5.688472, 1.098901, 7.769677], [4.424474, 3.137898, 7.258511], [6.95384, 4.919754, 5.684275], [5.688196, 6.981329, 6.144193], [5.688638, 2.75905, 5.148769]]}}, {"cell": "clean Σ5(100) twist boundary", "dft_version": "0.2.0", "k_mesh": [4, 4, 2], "energy_eV": -663116.5369925527, "stress_GPa": [[1.9178, -0.0, -0.0], [-0.0, 1.9178, -0.0], [-0.0, -0.0, 0.3681]], "total_site_moment_bohr_magnetons": 0.0, "start_made_by": "relaxation in the learned potential PET-OMat", "start_angstrom": {"symbols": ["Cu", "Cu", "Cu", "Cu", "Cu", "Cu", "Cu", "Cu", "Cu", "Cu", "Cu", "Cu", "Cu", "Cu", "Cu", "Cu", "Cu", "Cu", "Cu", "Cu", "Cu", "Cu", "Cu", "Cu", "Cu", "Cu", "Cu", "Cu", "Cu", "Cu", "Cu", "Cu", "Cu", "Cu", "Cu", "Cu", "Cu", "Cu", "Cu", "Cu", "Cu", "Cu", "Cu", "Cu", "Cu", "Cu", "Cu", "Cu", "Cu", "Cu", "Cu", "Cu", "Cu", "Cu", "Cu", "Cu", "Cu", "Cu", "Cu", "Cu", "Cu", "Cu", "Cu", "Cu", "Cu", "Cu", "Cu", "Cu", "Cu", "Cu", "Cu", "Cu", "Cu", "Cu", "Cu", "Cu", "Cu", "Cu", "Cu", "Cu", "Cu", "Cu", "Cu", "Cu", "Cu", "Cu", "Cu", "Cu", "Cu", "Cu", "Cu", "Cu", "Cu", "Cu", "Cu", "Cu", "Cu", "Cu", "Cu", "Cu"], "cell": [[7.587539, -2.52918, 0.0], [2.52918, 7.587539, 0.0], [0.0, 0.0, 18.470154]], "positions": [[7.261656, 2.404228, 14.941692], [2.287667, 2.34322, 14.941692], [2.275986, 4.945088, 14.718425], [9.851844, 5.017777, 14.941692], [7.407034, -0.10159, 14.941692], [8.618643, 3.662441, 16.676034], [3.520868, 3.698556, 16.676034], [6.051698, 1.131611, 16.676034], [1.011396, 1.151319, 16.74681], [8.616992, 1.171027, 16.676034], [9.851674, 4.936952, 0.010568], [7.326209, -0.10142, 0.010568], [7.342481, 2.404058, 0.010568], [2.287837, 2.424045, 0.010568], [2.275986, 4.945088, 0.010568], [1.011396, 1.151319, 1.74448], [8.616992, 1.171027, 1.815255], [8.618643, 3.662441, 1.815255], [3.520868, 3.698556, 1.815255], [6.051698, 1.131611, 1.815255], [2.287667, 2.34322, 3.549598], [2.275986, 4.945088, 3.772865], [4.793484, 2.488598, 3.549598], [7.407034, -0.10159, 3.549598], [7.261656, 2.404228, 3.549598], [8.144241, 2.110033, 12.784675], [2.581862, 3.225805, 12.784675], [9.557648, 4.135192, 12.784675], [6.524449, 0.192605, 12.784675], [1.011396, 1.151319, 13.007942], [2.275986, 4.945088, 10.979556], [4.32593, 3.430202, 11.050332], [6.320052, 1.936674, 11.050332], [8.348638, 0.365964, 11.050332], [7.81358, 3.930795, 11.050332], [6.58921, 0.144246, 9.245645], [1.011396, 1.151319, 9.245645], [8.07948, 2.158392, 9.245645], [2.533503, 3.161043, 9.245645], [9.606008, 4.199954, 9.245645], [8.348638, 0.365964, 7.440958], [2.755221, 1.401616, 7.440958], [2.275986, 4.945088, 7.511734], [4.32593, 3.430202, 7.440958], [6.320052, 1.936674, 7.440958], [2.581862, 3.225805, 5.706615], [9.557648, 4.135192, 5.706615], [6.524449, 0.192605, 5.706615], [1.011396, 1.151319, 5.483348], [8.144241, 2.110033, 5.706615], [2.203297, -0.124952, 14.941692], [7.346026, 4.872399, 14.941692], [4.805165, -0.113271, 14.718425], [4.793484, 2.488598, 14.941692], [4.877854, 4.956769, 14.941692], [3.560284, 1.133261, 16.676034], [6.050047, -1.359803, 16.676034], [3.522518, 6.18997, 16.676034], [6.069755, 3.680498, 16.74681], [6.087813, 6.229386, 16.676034], [4.793315, 2.407773, 0.010568], [4.797029, 4.956939, 0.010568], [2.284122, -0.125121, 0.010568], [7.346196, 4.953224, 0.010568], [4.805165, -0.113271, 0.010568], [6.069755, 3.680498, 1.74448], [6.087813, 6.229386, 1.815255], [3.560284, 1.133261, 1.815255], [6.050047, -1.359803, 1.815255], [3.522518, 6.18997, 1.815255], [7.346026, 4.872399, 3.549598], [4.805165, -0.113271, 3.772865], [9.851844, 5.017777, 3.549598], [4.877854, 4.956769, 3.549598], [2.203297, -0.124952, 3.549598], [3.085882, -0.419147, 12.784675], [7.640221, 5.754985, 12.784675], [4.499289, 1.606012, 12.784675], [3.995269, 5.250964, 12.784675], [6.069755, 3.680498, 13.007942], [4.805165, -0.113271, 10.979556], [6.85511, -1.628157, 11.050332], [3.790872, 6.995033, 11.050332], [5.819459, 5.424323, 11.050332], [2.755221, 1.401616, 11.050332], [4.060031, 5.202605, 9.245645], [6.069755, 3.680498, 9.245645], [3.021121, -0.370788, 9.245645], [7.591862, 5.690223, 9.245645], [4.547649, 1.670774, 9.245645], [5.819459, 5.424323, 7.440958], [7.81358, 3.930795, 7.440958], [4.805165, -0.113271, 7.511734], [6.85511, -1.628157, 7.440958], [3.790872, 6.995033, 7.440958], [7.640221, 5.754985, 5.706615], [4.499289, 1.606012, 5.706615], [3.995269, 5.250964, 5.706615], [6.069755, 3.680498, 5.483348], [3.085882, -0.419147, 5.706615]]}, "relaxed_by_dft_angstrom": {"symbols": ["Cu", "Cu", "Cu", "Cu", "Cu", "Cu", "Cu", "Cu", "Cu", "Cu", "Cu", "Cu", "Cu", "Cu", "Cu", "Cu", "Cu", "Cu", "Cu", "Cu", "Cu", "Cu", "Cu", "Cu", "Cu", "Cu", "Cu", "Cu", "Cu", "Cu", "Cu", "Cu", "Cu", "Cu", "Cu", "Cu", "Cu", "Cu", "Cu", "Cu", "Cu", "Cu", "Cu", "Cu", "Cu", "Cu", "Cu", "Cu", "Cu", "Cu", "Cu", "Cu", "Cu", "Cu", "Cu", "Cu", "Cu", "Cu", "Cu", "Cu", "Cu", "Cu", "Cu", "Cu", "Cu", "Cu", "Cu", "Cu", "Cu", "Cu", "Cu", "Cu", "Cu", "Cu", "Cu", "Cu", "Cu", "Cu", "Cu", "Cu", "Cu", "Cu", "Cu", "Cu", "Cu", "Cu", "Cu", "Cu", "Cu", "Cu", "Cu", "Cu", "Cu", "Cu", "Cu", "Cu", "Cu", "Cu", "Cu", "Cu"], "cell": [[7.587539, -2.52918, 0.0], [2.52918, 7.587539, 0.0], [0.0, 0.0, 18.470154]], "positions": [[7.261656, 2.404228, 14.941692], [2.287667, 2.34322, 14.941692], [2.275986, 4.945088, 14.718425], [9.851844, 5.017777, 14.941692], [7.407034, -0.10159, 14.941692], [8.618643, 3.662441, 16.676035], [3.520868, 3.698556, 16.676035], [6.051698, 1.131611, 16.676035], [1.011396, 1.151319, 16.74681], [8.616992, 1.171027, 16.676035], [9.851674, 4.936952, 0.010568], [7.326209, -0.10142, 0.010568], [7.342481, 2.404058, 0.010568], [2.287836, 2.424045, 0.010568], [2.275986, 4.945088, 0.010568], [1.011396, 1.151319, 1.744479], [8.616992, 1.171027, 1.815255], [8.618643, 3.662441, 1.815255], [3.520868, 3.698556, 1.815255], [6.051698, 1.131611, 1.815255], [2.287667, 2.34322, 3.549598], [2.275986, 4.945088, 3.772865], [4.793484, 2.488598, 3.549598], [7.407034, -0.10159, 3.549598], [7.261656, 2.404228, 3.549598], [8.144241, 2.110032, 12.784675], [2.581862, 3.225805, 12.784675], [9.557649, 4.135192, 12.784675], [6.524449, 0.192605, 12.784675], [1.011396, 1.151319, 13.007942], [2.275986, 4.945088, 10.979556], [4.32593, 3.430202, 11.050332], [6.320052, 1.936674, 11.050332], [8.348638, 0.365964, 11.050332], [7.81358, 3.930795, 11.050332], [6.58921, 0.144246, 9.245645], [1.011396, 1.151319, 9.245645], [8.07948, 2.158392, 9.245645], [2.533503, 3.161043, 9.245645], [9.606008, 4.199954, 9.245645], [8.348638, 0.365964, 7.440958], [2.755221, 1.401616, 7.440958], [2.275986, 4.945088, 7.511733], [4.32593, 3.430202, 7.440958], [6.320052, 1.936674, 7.440958], [2.581862, 3.225805, 5.706615], [9.557649, 4.135192, 5.706615], [6.524449, 0.192605, 5.706615], [1.011396, 1.151319, 5.483348], [8.144241, 2.110032, 5.706615], [2.203297, -0.124952, 14.941692], [7.346026, 4.872399, 14.941692], [4.805165, -0.113271, 14.718425], [4.793484, 2.488598, 14.941692], [4.877854, 4.956769, 14.941692], [3.560283, 1.133261, 16.676035], [6.050047, -1.359803, 16.676035], [3.522518, 6.18997, 16.676035], [6.069755, 3.680498, 16.74681], [6.087813, 6.229386, 16.676035], [4.793315, 2.407773, 0.010568], [4.797029, 4.956939, 0.010568], [2.284122, -0.125122, 0.010568], [7.346196, 4.953224, 0.010568], [4.805165, -0.113271, 0.010568], [6.069755, 3.680498, 1.744479], [6.087813, 6.229386, 1.815255], [3.560283, 1.133261, 1.815255], [6.050047, -1.359803, 1.815255], [3.522518, 6.18997, 1.815255], [7.346026, 4.872399, 3.549598], [4.805165, -0.113271, 3.772865], [9.851844, 5.017777, 3.549598], [4.877854, 4.956769, 3.549598], [2.203297, -0.124952, 3.549598], [3.085882, -0.419147, 12.784675], [7.640221, 5.754985, 12.784675], [4.499289, 1.606012, 12.784675], [3.995269, 5.250964, 12.784675], [6.069755, 3.680498, 13.007942], [4.805165, -0.113271, 10.979556], [6.85511, -1.628158, 11.050332], [3.790872, 6.995033, 11.050332], [5.819459, 5.424323, 11.050332], [2.755221, 1.401616, 11.050332], [4.060031, 5.202605, 9.245645], [6.069755, 3.680498, 9.245645], [3.02112, -0.370788, 9.245645], [7.591862, 5.690223, 9.245645], [4.547648, 1.670774, 9.245645], [5.819459, 5.424323, 7.440958], [7.81358, 3.930795, 7.440958], [4.805165, -0.113271, 7.511733], [6.85511, -1.628158, 7.440958], [3.790872, 6.995033, 7.440958], [7.640221, 5.754985, 5.706615], [4.499289, 1.606012, 5.706615], [3.995269, 5.250964, 5.706615], [6.069755, 3.680498, 5.483348], [3.085882, -0.419147, 5.706615]]}}, {"cell": "Σ5(100) twist boundary with one Cr", "site": "in place of one Cu, 0.0 Å from site 2, 12 neighbours at 2.65–2.67 Å and the next at 3.49, +3.5 µB", "energy_from_the_grain_eV": -0.318, "dft_version": "0.2.0", "k_mesh": [4, 4, 2], "energy_eV": -659867.6392544303, "stress_GPa": [[1.4255, 0.0, -0.0], [0.0, 1.4255, -0.0], [-0.0, -0.0, -0.1446]], "total_site_moment_bohr_magnetons": 3.81, "start_made_by": "relaxation in the learned potential PET-OMat", "start_angstrom": {"symbols": ["Cu", "Cu", "Cu", "Cu", "Cu", "Cu", "Cu", "Cu", "Cu", "Cu", "Cu", "Cu", "Cu", "Cu", "Cu", "Cu", "Cu", "Cu", "Cu", "Cu", "Cu", "Cr", "Cu", "Cu", "Cu", "Cu", "Cu", "Cu", "Cu", "Cu", "Cu", "Cu", "Cu", "Cu", "Cu", "Cu", "Cu", "Cu", "Cu", "Cu", "Cu", "Cu", "Cu", "Cu", "Cu", "Cu", "Cu", "Cu", "Cu", "Cu", "Cu", "Cu", "Cu", "Cu", "Cu", "Cu", "Cu", "Cu", "Cu", "Cu", "Cu", "Cu", "Cu", "Cu", "Cu", "Cu", "Cu", "Cu", "Cu", "Cu", "Cu", "Cu", "Cu", "Cu", "Cu", "Cu", "Cu", "Cu", "Cu", "Cu", "Cu", "Cu", "Cu", "Cu", "Cu", "Cu", "Cu", "Cu", "Cu", "Cu", "Cu", "Cu", "Cu", "Cu", "Cu", "Cu", "Cu", "Cu", "Cu", "Cu"], "cell": [[7.587539, -2.52918, 0.0], [2.52918, 7.587539, 0.0], [0.0, 0.0, 18.470154]], "positions": [[7.262543, 2.407484, 14.943453], [2.288596, 2.346859, 14.943453], [2.276703, 4.948557, 14.722958], [9.852349, 5.021076, 14.943453], [7.409879, -0.098133, 14.941199], [8.619875, 3.666247, 16.677858], [3.52107, 3.701687, 16.677858], [6.05246, 1.133551, 16.671177], [1.012113, 1.154788, 16.744633], [8.617372, 1.17501, 16.677858], [9.853585, 4.94547, 0.005131], [7.322272, -0.098196, 0.004358], [7.338149, 2.40872, 0.005131], [2.28736, 2.422464, 0.005131], [2.276703, 4.948557, 0.012405], [1.012113, 1.154788, 1.74122], [8.608338, 1.169959, 1.801905], [8.614824, 3.675281, 1.801905], [3.526121, 3.692653, 1.801905], [6.040916, 1.139324, 1.814942], [2.28228, 2.304755, 3.556543], [2.276703, 4.948557, 3.771317], [4.756426, 2.502153, 3.560255], [7.417837, -0.060346, 3.560255], [7.22044, 2.4138, 3.556543], [8.145753, 2.112972, 12.789297], [2.583108, 3.230068, 12.789297], [9.557837, 4.137866, 12.789297], [6.524469, 0.19737, 12.788353], [1.012113, 1.154788, 13.011947], [2.276703, 4.948557, 10.985922], [4.32553, 3.434287, 11.057189], [6.321387, 1.942459, 11.058458], [8.349971, 0.370551, 11.057189], [7.815415, 3.933648, 11.057189], [6.590047, 0.150448, 9.260171], [1.012113, 1.154788, 9.256998], [8.083081, 2.161963, 9.251179], [2.534117, 3.167396, 9.251179], [9.606828, 4.200539, 9.251179], [8.347566, 0.366757, 7.454015], [2.75988, 1.399597, 7.460939], [2.276703, 4.948557, 7.504769], [4.329323, 3.431882, 7.454015], [6.315282, 1.9362, 7.460939], [2.578623, 3.207639, 5.724479], [9.562322, 4.160295, 5.724479], [6.52357, 0.186541, 5.719831], [1.012113, 1.154788, 5.50079], [8.123324, 2.117457, 5.724479], [2.201886, -0.121471, 14.941199], [7.346731, 4.87374, 14.941199], [4.805882, -0.109802, 14.718483], [4.794214, 2.494194, 14.941199], [4.878401, 4.96045, 14.943453], [3.562529, 1.136775, 16.671177], [6.049236, -1.35638, 16.671177], [3.523573, 6.192924, 16.677858], [6.070472, 3.683967, 16.744633], [6.088485, 6.234384, 16.671177], [4.794276, 2.406587, 0.004358], [4.802796, 4.959215, 0.005131], [2.289493, -0.121408, 0.004358], [7.346669, 4.961347, 0.004358], [4.805882, -0.109802, 0.005789], [6.070472, 3.683967, 1.74122], [6.100029, 6.22861, 1.814942], [3.556756, 1.125231, 1.814942], [6.055009, -1.344836, 1.814942], [3.532607, 6.197976, 1.801905], [7.384519, 4.865782, 3.560255], [4.805882, -0.109802, 3.778321], [9.858665, 5.06318, 3.556543], [4.920505, 4.954134, 3.556543], [2.193928, -0.159259, 3.560255], [3.087296, -0.416974, 12.788353], [7.642234, 5.75915, 12.788353], [4.498711, 1.608784, 12.788353], [3.995192, 5.254962, 12.789297], [6.070472, 3.683967, 13.011947], [4.805882, -0.109802, 10.986821], [6.858144, -1.625307, 11.058458], [3.790974, 6.997384, 11.057189], [5.819558, 5.425475, 11.058458], [2.753621, 1.405702, 11.058458], [4.057864, 5.205972, 9.251179], [6.070472, 3.683967, 9.256998], [3.021718, -0.370052, 9.260171], [7.595312, 5.693572, 9.260171], [4.545632, 1.674362, 9.260171], [5.825663, 5.431734, 7.460939], [7.811622, 3.936053, 7.454015], [4.805882, -0.109802, 7.527044], [6.851885, -1.619201, 7.460939], [3.793379, 7.001178, 7.454015], [7.631405, 5.76005, 5.719831], [4.50954, 1.607885, 5.719831], [4.017621, 5.250478, 5.724479], [6.070472, 3.683967, 5.50079], [3.088195, -0.406145, 5.719831]]}, "relaxed_by_dft_angstrom": {"symbols": ["Cu", "Cu", "Cu", "Cu", "Cu", "Cu", "Cu", "Cu", "Cu", "Cu", "Cu", "Cu", "Cu", "Cu", "Cu", "Cu", "Cu", "Cu", "Cu", "Cu", "Cu", "Cr", "Cu", "Cu", "Cu", "Cu", "Cu", "Cu", "Cu", "Cu", "Cu", "Cu", "Cu", "Cu", "Cu", "Cu", "Cu", "Cu", "Cu", "Cu", "Cu", "Cu", "Cu", "Cu", "Cu", "Cu", "Cu", "Cu", "Cu", "Cu", "Cu", "Cu", "Cu", "Cu", "Cu", "Cu", "Cu", "Cu", "Cu", "Cu", "Cu", "Cu", "Cu", "Cu", "Cu", "Cu", "Cu", "Cu", "Cu", "Cu", "Cu", "Cu", "Cu", "Cu", "Cu", "Cu", "Cu", "Cu", "Cu", "Cu", "Cu", "Cu", "Cu", "Cu", "Cu", "Cu", "Cu", "Cu", "Cu", "Cu", "Cu", "Cu", "Cu", "Cu", "Cu", "Cu", "Cu", "Cu", "Cu", "Cu"], "cell": [[7.587539, -2.52918, 0.0], [2.52918, 7.587539, 0.0], [0.0, 0.0, 18.470154]], "positions": [[7.264346, 2.408076, 14.943262], [2.288004, 2.348661, 14.943262], [2.276703, 4.948557, 14.721894], [9.852941, 5.019273, 14.943262], [7.408462, -0.09779, 14.941133], [8.619139, 3.665249, 16.675884], [3.521806, 3.702686, 16.675884], [6.050831, 1.134964, 16.667266], [1.012113, 1.154788, 16.744188], [8.61837, 1.174274, 16.675884], [9.85156, 4.946715, -0.000287], [7.320074, -0.096269, -0.001935], [7.336904, 2.406695, -0.000287], [2.289385, 2.421219, -0.000287], [2.276703, 4.948557, 0.010761], [1.012113, 1.154788, 1.734455], [8.600883, 1.165366, 1.788333], [8.61023, 3.682736, 1.788333], [3.530715, 3.685198, 1.788333], [6.037121, 1.142965, 1.811251], [2.276785, 2.2873, 3.55935], [2.276703, 4.948557, 3.769353], [4.747018, 2.499137, 3.558482], [7.414822, -0.050938, 3.558482], [7.202985, 2.419295, 3.55935], [8.144515, 2.113513, 12.789016], [2.582567, 3.22883, 12.789016], [9.558378, 4.139104, 12.789016], [6.526859, 0.194822, 12.787226], [1.012113, 1.154788, 13.010636], [2.276703, 4.948557, 10.984833], [4.324408, 3.436848, 11.057606], [6.319698, 1.941612, 11.059265], [8.352532, 0.371672, 11.057606], [7.816537, 3.931087, 11.057606], [6.590932, 0.152928, 9.26466], [1.012113, 1.154788, 9.260574], [8.082145, 2.159955, 9.253229], [2.536125, 3.16646, 9.253229], [9.60482, 4.201474, 9.253229], [8.348747, 0.365821, 7.459806], [2.762548, 1.395648, 7.46735], [2.276703, 4.948557, 7.509388], [4.33026, 3.433062, 7.459806], [6.311333, 1.933532, 7.46735], [2.578457, 3.196537, 5.73853], [9.562488, 4.171397, 5.73853], [6.524286, 0.183262, 5.72238], [1.012113, 1.154788, 5.504595], [8.112222, 2.117623, 5.73853], [2.203303, -0.121814, 14.941133], [7.347075, 4.875157, 14.941133], [4.805882, -0.109802, 14.7165], [4.79387, 2.492778, 14.941133], [4.876599, 4.959859, 14.943262], [3.561117, 1.135146, 16.667266], [6.050648, -1.354751, 16.667266], [3.522574, 6.193661, 16.675884], [6.070472, 3.683967, 16.744188], [6.090114, 6.232971, 16.667266], [4.79235, 2.40439, -0.001935], [4.804041, 4.961239, -0.000287], [2.29169, -0.123335, -0.001935], [7.348595, 4.963545, -0.001935], [4.805882, -0.109802, 0.001439], [6.070472, 3.683967, 1.734455], [6.103824, 6.224969, 1.811251], [3.553115, 1.121436, 1.811251], [6.05865, -1.34104, 1.811251], [3.540062, 6.202569, 1.788333], [7.393927, 4.868798, 3.558482], [4.805882, -0.109802, 3.77761], [9.86416, 5.080635, 3.55935], [4.93796, 4.94864, 3.55935], [2.196943, -0.168666, 3.558482], [3.084905, -0.414427, 12.787226], [7.639687, 5.75676, 12.787226], [4.501258, 1.611175, 12.787226], [3.99643, 5.254421, 12.789016], [6.070472, 3.683967, 13.010636], [4.805882, -0.109802, 10.986811], [6.857297, -1.623618, 11.059265], [3.788413, 6.996262, 11.057606], [5.821246, 5.426322, 11.059265], [2.754468, 1.404014, 11.059265], [4.0588, 5.20798, 9.253229], [6.070472, 3.683967, 9.260574], [3.020833, -0.372533, 9.26466], [7.597793, 5.692688, 9.26466], [4.543152, 1.675247, 9.26466], [5.829612, 5.434402, 7.46735], [7.810685, 3.934872, 7.459806], [4.805882, -0.109802, 7.533224], [6.849217, -1.615253, 7.46735], [3.792198, 7.002114, 7.459806], [7.628127, 5.759333, 5.72238], [4.512818, 1.608601, 5.72238], [4.028723, 5.250311, 5.73853], [6.070472, 3.683967, 5.504595], [3.087479, -0.402866, 5.72238]]}}, {"cell": "Σ5(100) twist boundary with one Cr", "site": "in place of one Cu, 0.0 Å from site 3, with like sites only 2.49 Å apart, 12 neighbours at 2.52–2.66 Å and the next at 3.49, +3.3 µB", "energy_from_the_grain_eV": -0.059, "dft_version": "0.2.0", "k_mesh": [4, 4, 2], "energy_eV": -659867.3791785351, "stress_GPa": [[1.4496, -0.0251, 0.1432], [-0.0251, 1.4446, -0.0076], [0.1432, -0.0076, -0.1908]], "total_site_moment_bohr_magnetons": 3.53, "start_made_by": "relaxation in the learned potential PET-OMat", "start_angstrom": {"symbols": ["Cu", "Cu", "Cu", "Cu", "Cu", "Cu", "Cu", "Cu", "Cu", "Cu", "Cu", "Cu", "Cu", "Cu", "Cu", "Cu", "Cu", "Cu", "Cu", "Cu", "Cu", "Cu", "Cu", "Cu", "Cu", "Cu", "Cu", "Cu", "Cu", "Cu", "Cu", "Cu", "Cu", "Cu", "Cu", "Cu", "Cu", "Cu", "Cu", "Cu", "Cu", "Cu", "Cu", "Cu", "Cu", "Cu", "Cu", "Cu", "Cu", "Cu", "Cu", "Cu", "Cu", "Cu", "Cu", "Cr", "Cu", "Cu", "Cu", "Cu", "Cu", "Cu", "Cu", "Cu", "Cu", "Cu", "Cu", "Cu", "Cu", "Cu", "Cu", "Cu", "Cu", "Cu", "Cu", "Cu", "Cu", "Cu", "Cu", "Cu", "Cu", "Cu", "Cu", "Cu", "Cu", "Cu", "Cu", "Cu", "Cu", "Cu", "Cu", "Cu", "Cu", "Cu", "Cu", "Cu", "Cu", "Cu", "Cu", "Cu"], "cell": [[7.587539, -2.52918, 0.0], [2.52918, 7.587539, 0.0], [0.0, 0.0, 18.470154]], "positions": [[7.251699, 2.3984, 14.935577], [2.242286, 2.357972, 14.923397], [2.273942, 4.961095, 14.718774], [9.804236, 5.029555, 14.938511], [7.375004, -0.103339, 14.94891], [8.596922, 3.6622, 16.678596], [3.50414, 3.712373, 16.678576], [6.056458, 1.13195, 16.685762], [0.967539, 1.153798, 16.748439], [8.612689, 1.170015, 16.679771], [9.822697, 4.938085, 0.021277], [7.307074, -0.103063, 0.026694], [7.332231, 2.400644, 0.022875], [2.261062, 2.427756, 0.027232], [2.258617, 4.949571, 0.020271], [0.990179, 1.147131, 1.758143], [8.597931, 1.174986, 1.834309], [8.600452, 3.659974, 1.829933], [3.501821, 3.69804, 1.826716], [6.036525, 1.128824, 1.829483], [2.269983, 2.342206, 3.556772], [2.265832, 4.946567, 3.786078], [4.772709, 2.486192, 3.55793], [7.391327, -0.110068, 3.554297], [7.241269, 2.397942, 3.571101], [8.168994, 2.114573, 12.788346], [2.617191, 3.237174, 12.779811], [9.592117, 4.137256, 12.777997], [6.545952, 0.201805, 12.777564], [1.014844, 1.163462, 12.998952], [2.299322, 4.95227, 10.978072], [4.352278, 3.442597, 11.045203], [6.345911, 1.946326, 11.047468], [8.373591, 0.37525, 11.051163], [7.839911, 3.937123, 11.051178], [6.611972, 0.152433, 9.248329], [1.034071, 1.161565, 9.247349], [8.101702, 2.166139, 9.247321], [2.555894, 3.170098, 9.246209], [9.62884, 4.208365, 9.247139], [8.36948, 0.373899, 7.443206], [2.775135, 1.411816, 7.444423], [2.296507, 4.951717, 7.516804], [4.346314, 3.440751, 7.446872], [6.340813, 1.945677, 7.448829], [2.606569, 3.233337, 5.706792], [9.57817, 4.141747, 5.722143], [6.540942, 0.204293, 5.713917], [1.020756, 1.15974, 5.491713], [8.162021, 2.118921, 5.714923], [2.158086, -0.142294, 14.913872], [7.311076, 4.867985, 14.946728], [4.794741, -0.114197, 14.712997], [4.77558, 2.499782, 14.923109], [4.855724, 4.950103, 14.947379], [3.533922, 1.125522, 16.668866], [6.004903, -1.355444, 16.684516], [3.500087, 6.207147, 16.682846], [6.045832, 3.655935, 16.752801], [6.051788, 6.199586, 16.685993], [4.781791, 2.409644, 0.032747], [4.775817, 4.949388, 0.02552], [2.251967, -0.136054, 0.030721], [7.321926, 4.941622, 0.020759], [4.791076, -0.125289, 0.030487], [6.059285, 3.678267, 1.763452], [6.068622, 6.22445, 1.829001], [3.53991, 1.129731, 1.820945], [6.03265, -1.368022, 1.831991], [3.499334, 6.185073, 1.833528], [7.330352, 4.872286, 3.563016], [4.79588, -0.109784, 3.780112], [9.836196, 5.014397, 3.564295], [4.862321, 4.948594, 3.554975], [2.187132, -0.131554, 3.564448], [3.112695, -0.403981, 12.77928], [7.673483, 5.75432, 12.793671], [4.531103, 1.614854, 12.768379], [4.024746, 5.263715, 12.779047], [6.090931, 3.692516, 12.99852], [4.829737, -0.109158, 10.979031], [6.876816, -1.621505, 11.048047], [3.816755, 7.005048, 11.047943], [5.848386, 5.435325, 11.051461], [2.777832, 1.412446, 11.048562], [4.083561, 5.213127, 9.248179], [6.093499, 3.691198, 9.247501], [3.044505, -0.361285, 9.247061], [7.614539, 5.697393, 9.246686], [4.569448, 1.679424, 9.247815], [5.840468, 5.434657, 7.443077], [7.832536, 3.939315, 7.445026], [4.82587, -0.105929, 7.51726], [6.874856, -1.618735, 7.44666], [3.812363, 7.005862, 7.448071], [7.662254, 5.763726, 5.70988], [4.522702, 1.613564, 5.719968], [4.011642, 5.26588, 5.714236], [6.077176, 3.689322, 5.493496], [3.104023, -0.405574, 5.712864]]}, "relaxed_by_dft_angstrom": {"symbols": ["Cu", "Cu", "Cu", "Cu", "Cu", "Cu", "Cu", "Cu", "Cu", "Cu", "Cu", "Cu", "Cu", "Cu", "Cu", "Cu", "Cu", "Cu", "Cu", "Cu", "Cu", "Cu", "Cu", "Cu", "Cu", "Cu", "Cu", "Cu", "Cu", "Cu", "Cu", "Cu", "Cu", "Cu", "Cu", "Cu", "Cu", "Cu", "Cu", "Cu", "Cu", "Cu", "Cu", "Cu", "Cu", "Cu", "Cu", "Cu", "Cu", "Cu", "Cu", "Cu", "Cu", "Cu", "Cu", "Cr", "Cu", "Cu", "Cu", "Cu", "Cu", "Cu", "Cu", "Cu", "Cu", "Cu", "Cu", "Cu", "Cu", "Cu", "Cu", "Cu", "Cu", "Cu", "Cu", "Cu", "Cu", "Cu", "Cu", "Cu", "Cu", "Cu", "Cu", "Cu", "Cu", "Cu", "Cu", "Cu", "Cu", "Cu", "Cu", "Cu", "Cu", "Cu", "Cu", "Cu", "Cu", "Cu", "Cu", "Cu"], "cell": [[7.587539, -2.52918, 0.0], [2.52918, 7.587539, 0.0], [0.0, 0.0, 18.470154]], "positions": [[7.259249, 2.3997, 14.932358], [2.231478, 2.376028, 14.914289], [2.272571, 4.967378, 14.716462], [9.792587, 5.032006, 14.934714], [7.373407, -0.100714, 14.945234], [8.591974, 3.663921, 16.68028], [3.51049, 3.728816, 16.679382], [6.078384, 1.131323, 16.689575], [0.949482, 1.158196, 16.751145], [8.62006, 1.171021, 16.68245], [9.816228, 4.940639, 0.024704], [7.307988, -0.100315, 0.032404], [7.335002, 2.398954, 0.02857], [2.258947, 2.436376, 0.038333], [2.259464, 4.953695, 0.023773], [0.990037, 1.14825, 1.759851], [8.599347, 1.176372, 1.839677], [8.598467, 3.660203, 1.835955], [3.504436, 3.699293, 1.830784], [6.037155, 1.128992, 1.835358], [2.271681, 2.344164, 3.558361], [2.264859, 4.945819, 3.789717], [4.773394, 2.484623, 3.560826], [7.391506, -0.10931, 3.557755], [7.243542, 2.398177, 3.575481], [8.1706, 2.117704, 12.781978], [2.620107, 3.236898, 12.772057], [9.596475, 4.140083, 12.771841], [6.550367, 0.199722, 12.770596], [1.017356, 1.165837, 12.992968], [2.300685, 4.952553, 10.969708], [4.353079, 3.442827, 11.040422], [6.344912, 1.945405, 11.044004], [8.376359, 0.375954, 11.046569], [7.84211, 3.935043, 11.046098], [6.613039, 0.155159, 9.24654], [1.034577, 1.161642, 9.245418], [8.100824, 2.163483, 9.246161], [2.558578, 3.167358, 9.245255], [9.626935, 4.209707, 9.245327], [8.37141, 0.374628, 7.443874], [2.775696, 1.408854, 7.445278], [2.296283, 4.950723, 7.521258], [4.344775, 3.441463, 7.447706], [6.338192, 1.945537, 7.449551], [2.603409, 3.230217, 5.709828], [9.57995, 4.143192, 5.725699], [6.542107, 0.204835, 5.716478], [1.021253, 1.158976, 5.492884], [8.160481, 2.121461, 5.719373], [2.138253, -0.147753, 14.897581], [7.304144, 4.868038, 14.942482], [4.805671, -0.128705, 14.69258], [4.78755, 2.510378, 14.908306], [4.849099, 4.952482, 14.942007], [3.535543, 1.11945, 16.663234], [5.995338, -1.352456, 16.684651], [3.495606, 6.216869, 16.684521], [6.045455, 3.649171, 16.755281], [6.042955, 6.175825, 16.690361], [4.788807, 2.412985, 0.046286], [4.774987, 4.950186, 0.031468], [2.241649, -0.144248, 0.044483], [7.32186, 4.938705, 0.025186], [4.795972, -0.134932, 0.042972], [6.062094, 3.678572, 1.768684], [6.070141, 6.221285, 1.833665], [3.539248, 1.128833, 1.82209], [6.035992, -1.370268, 1.837652], [3.495084, 6.185588, 1.840496], [7.331163, 4.874002, 3.568748], [4.796429, -0.11079, 3.782193], [9.838259, 5.013776, 3.568763], [4.861026, 4.949737, 3.558868], [2.191988, -0.128751, 3.564148], [3.112816, -0.406064, 12.77484], [7.675456, 5.749505, 12.785784], [4.532056, 1.610815, 12.764678], [4.02477, 5.264326, 12.772095], [6.091199, 3.690895, 12.989972], [4.830373, -0.110599, 10.972577], [6.877727, -1.619312, 11.041304], [3.816039, 7.00569, 11.04287], [5.85017, 5.434806, 11.046654], [2.780076, 1.4095, 11.045094], [4.085252, 5.214794, 9.246283], [6.09396, 3.690534, 9.246005], [3.043472, -0.363804, 9.245795], [7.616403, 5.695692, 9.244264], [4.568137, 1.679654, 9.246435], [5.841274, 5.434237, 7.443951], [7.833813, 3.937591, 7.446718], [4.825036, -0.106458, 7.519894], [6.875107, -1.615701, 7.447737], [3.810615, 7.004586, 7.448806], [7.66197, 5.762575, 5.714594], [4.521879, 1.612815, 5.72173], [4.010799, 5.261809, 5.718213], [6.076772, 3.688855, 5.496879], [3.101068, -0.408047, 5.713782]]}}, {"cell": "Σ5(100) twist boundary with one Cr", "site": "in place of one Cu, 0.0 Å from site 4, 12 neighbours at 2.55–2.59 Å and the next at 3.48, +3.3 µB", "energy_from_the_grain_eV": -0.003, "dft_version": "0.2.0", "k_mesh": [4, 4, 2], "energy_eV": -659867.3217700856, "stress_GPa": [[1.4564, 0.0, -0.0], [0.0, 1.4564, -0.0], [-0.0, -0.0, -0.268]], "total_site_moment_bohr_magnetons": 3.52, "start_made_by": "relaxation in the learned potential PET-OMat", "start_angstrom": {"symbols": ["Cu", "Cu", "Cu", "Cu", "Cu", "Cu", "Cu", "Cu", "Cu", "Cu", "Cu", "Cu", "Cu", "Cu", "Cu", "Cu", "Cu", "Cu", "Cu", "Cu", "Cu", "Cu", "Cu", "Cu", "Cu", "Cu", "Cu", "Cu", "Cu", "Cu", "Cu", "Cu", "Cu", "Cu", "Cu", "Cu", "Cu", "Cu", "Cu", "Cu", "Cu", "Cu", "Cu", "Cu", "Cu", "Cu", "Cu", "Cu", "Cu", "Cu", "Cu", "Cu", "Cu", "Cu", "Cu", "Cu", "Cu", "Cu", "Cu", "Cu", "Cu", "Cu", "Cu", "Cu", "Cu", "Cu", "Cu", "Cu", "Cu", "Cu", "Cu", "Cu", "Cu", "Cu", "Cu", "Cu", "Cu", "Cu", "Cu", "Cu", "Cu", "Cu", "Cu", "Cu", "Cu", "Cu", "Cu", "Cu", "Cu", "Cu", "Cu", "Cu", "Cr", "Cu", "Cu", "Cu", "Cu", "Cu", "Cu", "Cu"], "cell": [[7.587539, -2.52918, 0.0], [2.52918, 7.587539, 0.0], [0.0, 0.0, 18.470154]], "positions": [[7.260057, 2.410406, 14.950981], [2.285674, 2.344372, 14.950981], [2.276703, 4.948557, 14.728154], [9.855271, 5.023562, 14.950981], [7.406902, -0.095294, 14.947094], [8.619643, 3.666317, 16.679954], [3.521302, 3.701617, 16.679954], [6.051222, 1.135366, 16.679681], [1.012113, 1.154788, 16.751315], [8.617302, 1.174778, 16.679954], [9.851558, 4.939926, 0.011327], [7.326436, -0.097771, 0.010506], [7.343693, 2.406694, 0.011327], [2.289386, 2.428008, 0.011327], [2.276703, 4.948557, 0.009823], [1.012113, 1.154788, 1.737343], [8.621483, 1.174632, 1.812944], [8.619497, 3.662136, 1.812944], [3.521448, 3.705799, 1.812944], [6.055893, 1.132609, 1.812978], [2.297758, 2.352548, 3.550095], [2.276703, 4.948557, 3.776926], [4.805989, 2.499324, 3.530765], [7.415009, -0.109909, 3.530765], [7.268232, 2.398322, 3.550095], [8.146458, 2.107801, 12.801406], [2.588279, 3.230774, 12.801406], [9.552666, 4.137161, 12.801406], [6.521987, 0.197339, 12.791871], [1.012113, 1.154788, 13.020917], [2.276703, 4.948557, 10.994705], [4.324319, 3.439333, 11.071819], [6.322185, 1.945818, 11.066484], [8.355018, 0.371761, 11.071819], [7.816625, 3.928601, 11.071819], [6.603447, 0.154961, 9.270465], [1.012113, 1.154788, 9.259635], [8.080263, 2.174803, 9.259454], [2.521277, 3.164579, 9.259454], [9.619667, 4.203356, 9.259454], [8.324951, 0.390605, 7.450646], [2.727458, 1.404836, 7.441926], [2.276703, 4.948557, 7.527716], [4.305475, 3.409267, 7.450646], [6.32052, 1.968622, 7.441926], [2.541177, 3.229429, 5.717772], [9.599768, 4.138506, 5.717772], [6.538538, 0.23087, 5.682671], [1.012113, 1.154788, 5.477511], [8.145113, 2.154903, 5.717772], [2.204863, -0.12431, 14.947094], [7.34957, 4.876717, 14.947094], [4.805882, -0.109802, 14.724233], [4.791374, 2.491217, 14.947094], [4.880888, 4.957528, 14.950981], [3.560714, 1.135538, 16.679681], [6.051051, -1.355142, 16.679681], [3.523643, 6.193156, 16.679954], [6.070472, 3.683967, 16.751315], [6.089722, 6.232568, 16.679681], [4.793851, 2.410752, 0.010506], [4.797252, 4.961241, 0.011327], [2.285328, -0.121833, 0.010506], [7.347093, 4.957183, 0.010506], [4.805882, -0.109802, 0.012476], [6.070472, 3.683967, 1.737343], [6.085051, 6.235326, 1.812978], [3.563471, 1.140209, 1.812978], [6.048293, -1.359813, 1.812978], [3.519461, 6.193302, 1.812944], [7.334955, 4.86861, 3.530765], [4.805882, -0.109802, 3.769029], [9.843187, 5.015387, 3.550095], [4.872712, 4.969613, 3.550095], [2.196756, -0.109695, 3.530765], [3.089778, -0.416944, 12.791871], [7.642204, 5.761632, 12.791871], [4.498741, 1.606303, 12.791871], [3.994486, 5.260133, 12.801406], [6.070472, 3.683967, 13.020917], [4.805882, -0.109802, 10.980923], [6.861502, -1.626105, 11.066484], [3.785927, 6.996174, 11.071819], [5.81876, 5.422117, 11.066484], [2.750262, 1.4065, 11.066484], [4.060682, 5.193132, 9.259454], [6.070472, 3.683967, 9.259635], [3.008317, -0.374566, 9.270465], [7.599826, 5.680172, 9.270465], [4.541119, 1.687763, 9.270465], [5.820424, 5.399312, 7.441926], [7.83547, 3.958668, 7.450646], [4.805882, -0.109802, 7.507157], [6.884307, -1.62444, 7.441926], [3.815993, 6.977329, 7.450646], [7.675735, 5.745081, 5.682671], [4.46521, 1.622854, 5.682671], [3.995831, 5.213032, 5.717772], [6.070472, 3.683967, 5.477511], [3.073226, -0.450474, 5.682671]]}, "relaxed_by_dft_angstrom": {"symbols": ["Cu", "Cu", "Cu", "Cu", "Cu", "Cu", "Cu", "Cu", "Cu", "Cu", "Cu", "Cu", "Cu", "Cu", "Cu", "Cu", "Cu", "Cu", "Cu", "Cu", "Cu", "Cu", "Cu", "Cu", "Cu", "Cu", "Cu", "Cu", "Cu", "Cu", "Cu", "Cu", "Cu", "Cu", "Cu", "Cu", "Cu", "Cu", "Cu", "Cu", "Cu", "Cu", "Cu", "Cu", "Cu", "Cu", "Cu", "Cu", "Cu", "Cu", "Cu", "Cu", "Cu", "Cu", "Cu", "Cu", "Cu", "Cu", "Cu", "Cu", "Cu", "Cu", "Cu", "Cu", "Cu", "Cu", "Cu", "Cu", "Cu", "Cu", "Cu", "Cu", "Cu", "Cu", "Cu", "Cu", "Cu", "Cu", "Cu", "Cu", "Cu", "Cu", "Cu", "Cu", "Cu", "Cu", "Cu", "Cu", "Cu", "Cu", "Cu", "Cu", "Cr", "Cu", "Cu", "Cu", "Cu", "Cu", "Cu", "Cu"], "cell": [[7.587539, -2.52918, 0.0], [2.52918, 7.587539, 0.0], [0.0, 0.0, 18.470154]], "positions": [[7.261903, 2.410358, 14.953989], [2.285722, 2.346218, 14.953989], [2.276703, 4.948557, 14.730644], [9.855222, 5.021716, 14.953989], [7.405628, -0.096219, 14.950204], [8.618109, 3.665285, 16.680388], [3.522835, 3.702649, 16.680388], [6.050391, 1.136807, 16.680431], [1.012113, 1.154788, 16.754623], [8.618334, 1.173245, 16.680388], [9.84859, 4.939586, 0.008309], [7.32692, -0.096084, 0.008822], [7.344033, 2.403726, 0.008309], [2.292354, 2.428349, 0.008309], [2.276703, 4.948557, 0.008133], [1.012113, 1.154788, 1.729199], [8.625001, 1.171664, 1.80783], [8.616528, 3.658618, 1.80783], [3.524417, 3.709317, 1.80783], [6.057142, 1.132416, 1.807198], [2.305963, 2.358007, 3.547217], [2.276703, 4.948557, 3.77362], [4.815024, 2.50173, 3.52002], [7.417415, -0.118944, 3.52002], [7.273692, 2.390117, 3.547217], [8.145822, 2.108763, 12.805434], [2.587317, 3.230137, 12.805434], [9.553627, 4.137797, 12.805434], [6.523131, 0.196502, 12.795834], [1.012113, 1.154788, 13.023342], [2.276703, 4.948557, 10.99621], [4.32168, 3.442934, 11.07792], [6.318939, 1.946017, 11.072521], [8.358619, 0.3744, 11.07792], [7.819264, 3.925, 11.07792], [6.613452, 0.162532, 9.285613], [1.012113, 1.154788, 9.264398], [8.078502, 2.178311, 9.263524], [2.517769, 3.162817, 9.263524], [9.623176, 4.205118, 9.263524], [8.314161, 0.402599, 7.45337], [2.704703, 1.40676, 7.440267], [2.276703, 4.948557, 7.535045], [4.293481, 3.398477, 7.45337], [6.322445, 1.991377, 7.440267], [2.519147, 3.230864, 5.719708], [9.621797, 4.137071, 5.719708], [6.54865, 0.2596, 5.66271], [1.012113, 1.154788, 5.472949], [8.146548, 2.176933, 5.719708], [2.206137, -0.123385, 14.950204], [7.348645, 4.877991, 14.950204], [4.805882, -0.109802, 14.728672], [4.792299, 2.489943, 14.950204], [4.879042, 4.957577, 14.953989], [3.559273, 1.134706, 16.680431], [6.052492, -1.354311, 16.680431], [3.522611, 6.19469, 16.680388], [6.070472, 3.683967, 16.754623], [6.090554, 6.231127, 16.680431], [4.792164, 2.411235, 0.008822], [4.796911, 4.964209, 0.008309], [2.284845, -0.123521, 0.008822], [7.348781, 4.956699, 0.008822], [4.805882, -0.109802, 0.009286], [6.070472, 3.683967, 1.729199], [6.083802, 6.235519, 1.807198], [3.563664, 1.141458, 1.807198], [6.0481, -1.361062, 1.807198], [3.515943, 6.196271, 1.80783], [7.325921, 4.866204, 3.52002], [4.805882, -0.109802, 3.764877], [9.834982, 5.009927, 3.547217], [4.867253, 4.977817, 3.547217], [2.19435, -0.100661, 3.52002], [3.088633, -0.416106, 12.795834], [7.641366, 5.760488, 12.795834], [4.499579, 1.607447, 12.795834], [3.995123, 5.259172, 12.805434], [6.070472, 3.683967, 13.023342], [4.805882, -0.109802, 10.982716], [6.861701, -1.622859, 11.072521], [3.782326, 6.993535, 11.07792], [5.822006, 5.421918, 11.072521], [2.750063, 1.403254, 11.072521], [4.062443, 5.189623, 9.263524], [6.070472, 3.683967, 9.264398], [2.998312, -0.382136, 9.285613], [7.607396, 5.670167, 9.285613], [4.533548, 1.697768, 9.285613], [5.8185, 5.376557, 7.440267], [7.847463, 3.969458, 7.45337], [4.805882, -0.109802, 7.504478], [6.907062, -1.626365, 7.440267], [3.826783, 6.965336, 7.45337], [7.704464, 5.734969, 5.66271], [4.43648, 1.632965, 5.66271], [3.994396, 5.191002, 5.719708], [6.070472, 3.683967, 5.472949], [3.063115, -0.479204, 5.66271]]}}], "run_times": ["r²SCAN equation of state in the DFT code (1 atoms): 16 s on 16 vCPUs (Intel Xeon).", "vibrations with the learned potential PET-OMat (108 atoms): 66 s on 16 vCPUs (Intel Xeon).", "search for sites, and vibrations, with the learned potential PET-OMat, 4 runs (88 to 108 atoms): 89 to 289 s each on 16 vCPUs (AMD EPYC).", "r²SCAN relaxation, 7 runs (88 to 108 atoms): 35 to 1,682 s each on 16 vCPUs (AMD EPYC).", "search for the boundary's structure with the learned potential PET-OMat, 3 runs (88 to 100 atoms): 44 to 54 s each on 16 vCPUs (Intel Xeon).", "r²SCAN relaxation, 7 runs (88 to 100 atoms): 253 to 1,847 s each on 60 vCPUs (AMD EPYC)."]}